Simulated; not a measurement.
{"material": "In in Co at 800 K", "family": "solutes at the grain boundaries of liners, plugs and other chip metals", "design": {"metal": "Co", "solute": "In", "kelvin": 800}, "subject": "A solute's segregation to high-angle grain boundaries of a metal", "method": "The DFT code: r²SCAN with PAW at 420 eV and Gaussian smearing of 0.2 eV, extrapolated to none, with spin where the host is Co, and a starting spin on solutes that may keep one. One solute lies in a crystal of 96 to 128 atoms, or at one of three high-angle boundaries in a periodic bicrystal of 80 to 112. The learned potential PET-OMat (or PET-MAD, for Ti, and for O and F in Co, Mo and W) picks up to four sites at each, and DFT relaxes them. The boundaries' widths, the harmonic vibrations and the thermal expansion come from such a potential. White and Coghlan's isotherm combines the sites. Each energy is corrected, from DFT's stress, for the strain that the cell would release if the grain could swell or the boundary widen. The boundary's stiffness is the potential's.", "check_against_measurements": {"summary": "No usable free energy of one solute was found measured in any of these metals, so the checks are on others. On fourteen pairs in Cu, Ni, Al, Pt and Nb, the change between two solutes was 0.28 eV off, against 0.46 for predicting no change, and on ten in Fe it was 0.55 against 0.35, mostly since P and S were 1.1 and 0.7 eV too strong, with nearly every large change in the right direction. The measured values were about 0.6 of ours, so the error grows with the strength. Four pairs in hcp metals were checked, which is too few for a verdict. Ca and Y in Mg (−0.37 and −0.25 eV) were near the −0.32 and −0.27 that we derived from single boundaries' profiles (Mouhib 2024, whose own value from the peak is about −0.16, and Robson 2016). Co and Cr in Zr were too strong by 1.2 and 0.5 eV, against tracer diffusion's −0.07 and 0 (Corvalán Moya 2007), and the cause is unchecked. In an as-grown Ru film, which needn't be at equilibrium, one impurity that segregates in our calculation wasn't enriched at the boundaries (Wang and co-workers). Nothing checks the deepest site or the added volume, and the clean boundaries' energies, which the reports print, failed a check against hot metals, by threefold in W and Mo.", "properties": {"free energy of segregation to the boundaries": {"bar": "unchecked", "least_change_taken_as_resolved": "0.7 eV"}}, "failed": {"a clean boundary's energy": "an error in a change of 0.60 in the logarithm, against a bar of 0.30 and 0.50 for predicting no change"}}, "limits": "Three ordered boundaries stand for a polycrystal's. The sites fill independently, so solutes neither attract nor repel one another, beyond their own images 5 to 10 Å away. Whether the solute would dissolve or precipitate isn't tested. A site is set aside if the boundary rebuilds around it and stays so without the solute. In the small cell one grain can slide about 1 Å towards a solute. Such sites are kept, and their number is rough. A solute with no preference comes out near −0.05 eV, since the sites that are counted can make several monolayers. The boundaries in Ti, hcp Co and Au include twins or other boundaries of low energy, since some that are more general rebuild in the potential. r²SCAN in the DFT code gives hcp Co a fault of −75 mJ/m², against a measured 27 (Korner 1983), and magnetises Pd, which is held nonmagnetic here. The causes are unchecked. A solute with spin starts from one state in each cell, and no lower one is sought. In test cells of non-magnetic metals, of which only Cu's had a grain boundary, other starts lowered none by more than 0.13 eV, except Co in Au (0.7 eV). At the twist boundaries of Ti and hcp Co, the k-mesh lacks some of the cell's symmetry along its long axis, which the DFT code may warn of. The effect wasn't measured.", "values": [{"property": "volume that one dissolved atom adds", "value": 8.832, "unit": "Å³"}, {"property": "free energy of segregation to the boundaries", "value": -0.87, "unit": "eV"}, {"property": "segregation energy at the deepest site that was calculated", "value": -1.253, "unit": "eV"}], "free_energy_of_segregation_eV_by_kelvin": {"400": -0.869, "500": -0.878, "600": -0.878, "700": -0.875, "800": -0.87, "900": -0.865}, "report": "Co is fcc here, with a = 3.514 Å and a bulk modulus of 210 GPa, and is ferromagnetic, with 1.95 µB an atom.\nIn the grain, In (in place of one Co, 12 neighbours at 2.59 Å and the next at 3.51) changes the volume by +8.83 Å³, or +81% of one Co atom's. The learned potential PET-OMat relaxed that cell, and r²SCAN relaxed it further.\nThe energy to move one In from the grain to each site, without vibrations, so that a negative one attracts it. The learned potential PET-OMat picked and first relaxed these sites, and r²SCAN in the DFT code relaxed them further wherever its forces asked for that. A site's number names a place in that clean boundary, and is the same for every solute in this metal. Its count can take in other sites that are nearly alike.\n  Σ5(210) tilt, clean 1.48 J/m² at 0 K:\n    -1.13 eV, counted as 7.2 sites/nm² (in place of one Co, 0.0 Å from site 3, 12 neighbours at 2.66–2.69 Å and the next at 3.48)\n    -0.78 eV, counted as 14.5 sites/nm² (in place of one Co, 0.4 Å from site 2, 12 neighbours at 2.54–3.00 Å and the next at 3.19)\n  Σ5(310) tilt, clean 1.42 J/m² at 0 K:\n    -1.25 eV, counted as 5.1 sites/nm² (in place of one Co, 0.1 Å from site 2, 14 neighbours at 2.65–2.84 Å and the next at 3.50)\n  Σ5(100) twist, clean 1.22 J/m² at 0 K:\n    -0.85 eV, counted as 6.5 sites/nm² (in place of one Co, with the grains slid, 12 neighbours at 2.64–2.69 Å and the next at 3.39)\nTo the three boundaries together, at 800 K and a quarter of a monolayer, the free energy of segregation is -0.87 eV. It would be -0.88 without the vibrations and thermal expansion, which are the learned potential's, on the structures that it relaxed.", "cells": [{"cell": "clean grain", "dft_version": "0.2.0", "k_mesh": [6, 6, 6], "energy_eV": -554207.6411889852, "stress_GPa": [[0.1289, 0.0, -0.0], [0.0, 0.1289, 0.0], [-0.0, 0.0, 0.1289]], "total_site_moment_bohr_magnetons": 210.28, "start_made_by": "the ideal lattice", "start_angstrom": {"symbols": ["Co", "Co", "Co", "Co", "Co", "Co", "Co", "Co", "Co", "Co", "Co", "Co", "Co", "Co", "Co", "Co", "Co", "Co", "Co", "Co", "Co", "Co", "Co", "Co", "Co", "Co", "Co", "Co", "Co", "Co", "Co", "Co", "Co", "Co", "Co", "Co", "Co", "Co", "Co", "Co", "Co", "Co", "Co", "Co", "Co", "Co", "Co", "Co", "Co", "Co", "Co", "Co", "Co", "Co", "Co", "Co", "Co", "Co", "Co", "Co", "Co", "Co", "Co", "Co", "Co", "Co", "Co", "Co", "Co", "Co", "Co", "Co", "Co", "Co", "Co", "Co", "Co", "Co", "Co", "Co", "Co", "Co", "Co", "Co", "Co", "Co", "Co", "Co", "Co", "Co", "Co", "Co", "Co", "Co", "Co", "Co", "Co", "Co", "Co", "Co", "Co", "Co", "Co", "Co", "Co", "Co", "Co", "Co"], "cell": [[10.5414, 0.0, 0.0], [0.0, 10.5414, 0.0], [0.0, 0.0, 10.5414]], "positions": [[0.0, 0.0, 0.0], [0.0, 1.7569, 1.7569], [1.7569, 0.0, 1.7569], [1.7569, 1.7569, 0.0], [0.0, 0.0, 3.5138], [0.0, 1.7569, 5.2707], [1.7569, 0.0, 5.2707], [1.7569, 1.7569, 3.5138], [0.0, 0.0, 7.0276], [0.0, 1.7569, 8.7845], [1.7569, 0.0, 8.7845], [1.7569, 1.7569, 7.0276], [0.0, 3.5138, 0.0], [0.0, 5.2707, 1.7569], [1.7569, 3.5138, 1.7569], [1.7569, 5.2707, 0.0], [0.0, 3.5138, 3.5138], [0.0, 5.2707, 5.2707], [1.7569, 3.5138, 5.2707], [1.7569, 5.2707, 3.5138], [0.0, 3.5138, 7.0276], [0.0, 5.2707, 8.7845], [1.7569, 3.5138, 8.7845], [1.7569, 5.2707, 7.0276], [0.0, 7.0276, 0.0], [0.0, 8.7845, 1.7569], [1.7569, 7.0276, 1.7569], [1.7569, 8.7845, 0.0], [0.0, 7.0276, 3.5138], [0.0, 8.7845, 5.2707], [1.7569, 7.0276, 5.2707], [1.7569, 8.7845, 3.5138], [0.0, 7.0276, 7.0276], [0.0, 8.7845, 8.7845], [1.7569, 7.0276, 8.7845], [1.7569, 8.7845, 7.0276], [3.5138, 0.0, 0.0], [3.5138, 1.7569, 1.7569], [5.2707, 0.0, 1.7569], [5.2707, 1.7569, 0.0], [3.5138, 0.0, 3.5138], [3.5138, 1.7569, 5.2707], [5.2707, 0.0, 5.2707], [5.2707, 1.7569, 3.5138], [3.5138, 0.0, 7.0276], [3.5138, 1.7569, 8.7845], [5.2707, 0.0, 8.7845], [5.2707, 1.7569, 7.0276], [3.5138, 3.5138, 0.0], [3.5138, 5.2707, 1.7569], [5.2707, 3.5138, 1.7569], [5.2707, 5.2707, 0.0], [3.5138, 3.5138, 3.5138], [3.5138, 5.2707, 5.2707], [5.2707, 3.5138, 5.2707], [5.2707, 5.2707, 3.5138], [3.5138, 3.5138, 7.0276], [3.5138, 5.2707, 8.7845], [5.2707, 3.5138, 8.7845], [5.2707, 5.2707, 7.0276], [3.5138, 7.0276, 0.0], [3.5138, 8.7845, 1.7569], [5.2707, 7.0276, 1.7569], [5.2707, 8.7845, 0.0], [3.5138, 7.0276, 3.5138], [3.5138, 8.7845, 5.2707], [5.2707, 7.0276, 5.2707], [5.2707, 8.7845, 3.5138], [3.5138, 7.0276, 7.0276], [3.5138, 8.7845, 8.7845], [5.2707, 7.0276, 8.7845], [5.2707, 8.7845, 7.0276], [7.0276, 0.0, 0.0], [7.0276, 1.7569, 1.7569], [8.7845, 0.0, 1.7569], [8.7845, 1.7569, 0.0], [7.0276, 0.0, 3.5138], [7.0276, 1.7569, 5.2707], [8.7845, 0.0, 5.2707], [8.7845, 1.7569, 3.5138], [7.0276, 0.0, 7.0276], [7.0276, 1.7569, 8.7845], [8.7845, 0.0, 8.7845], [8.7845, 1.7569, 7.0276], [7.0276, 3.5138, 0.0], [7.0276, 5.2707, 1.7569], [8.7845, 3.5138, 1.7569], [8.7845, 5.2707, 0.0], [7.0276, 3.5138, 3.5138], [7.0276, 5.2707, 5.2707], [8.7845, 3.5138, 5.2707], [8.7845, 5.2707, 3.5138], [7.0276, 3.5138, 7.0276], [7.0276, 5.2707, 8.7845], [8.7845, 3.5138, 8.7845], [8.7845, 5.2707, 7.0276], [7.0276, 7.0276, 0.0], [7.0276, 8.7845, 1.7569], [8.7845, 7.0276, 1.7569], [8.7845, 8.7845, 0.0], [7.0276, 7.0276, 3.5138], [7.0276, 8.7845, 5.2707], [8.7845, 7.0276, 5.2707], [8.7845, 8.7845, 3.5138], [7.0276, 7.0276, 7.0276], [7.0276, 8.7845, 8.7845], [8.7845, 7.0276, 8.7845], [8.7845, 8.7845, 7.0276]]}, "relaxed_by_dft_angstrom": {"symbols": ["Co", "Co", "Co", "Co", "Co", "Co", "Co", "Co", "Co", "Co", "Co", "Co", "Co", "Co", "Co", "Co", "Co", "Co", "Co", "Co", "Co", "Co", "Co", "Co", "Co", "Co", "Co", "Co", "Co", "Co", "Co", "Co", "Co", "Co", "Co", "Co", "Co", "Co", "Co", "Co", "Co", "Co", "Co", "Co", "Co", "Co", "Co", "Co", "Co", "Co", "Co", "Co", "Co", "Co", "Co", "Co", "Co", "Co", "Co", "Co", "Co", "Co", "Co", "Co", "Co", "Co", "Co", "Co", "Co", "Co", "Co", "Co", "Co", "Co", "Co", "Co", "Co", "Co", "Co", "Co", "Co", "Co", "Co", "Co", "Co", "Co", "Co", "Co", "Co", "Co", "Co", "Co", "Co", "Co", "Co", "Co", "Co", "Co", "Co", "Co", "Co", "Co", "Co", "Co", "Co", "Co", "Co", "Co"], "cell": [[10.5414, 0.0, 0.0], [0.0, 10.5414, 0.0], [0.0, 0.0, 10.5414]], "positions": [[0.0, 0.0, 0.0], [0.0, 1.7569, 1.7569], [1.7569, 0.0, 1.7569], [1.7569, 1.7569, 0.0], [0.0, 0.0, 3.5138], [0.0, 1.7569, 5.2707], [1.7569, 0.0, 5.2707], [1.7569, 1.7569, 3.5138], [0.0, 0.0, 7.0276], [0.0, 1.7569, 8.7845], [1.7569, 0.0, 8.7845], [1.7569, 1.7569, 7.0276], [0.0, 3.5138, 0.0], [0.0, 5.2707, 1.7569], [1.7569, 3.5138, 1.7569], [1.7569, 5.2707, 0.0], [0.0, 3.5138, 3.5138], [0.0, 5.2707, 5.2707], [1.7569, 3.5138, 5.2707], [1.7569, 5.2707, 3.5138], [0.0, 3.5138, 7.0276], [0.0, 5.2707, 8.7845], [1.7569, 3.5138, 8.7845], [1.7569, 5.2707, 7.0276], [0.0, 7.0276, 0.0], [0.0, 8.7845, 1.7569], [1.7569, 7.0276, 1.7569], [1.7569, 8.7845, 0.0], [0.0, 7.0276, 3.5138], [0.0, 8.7845, 5.2707], [1.7569, 7.0276, 5.2707], [1.7569, 8.7845, 3.5138], [0.0, 7.0276, 7.0276], [0.0, 8.7845, 8.7845], [1.7569, 7.0276, 8.7845], [1.7569, 8.7845, 7.0276], [3.5138, 0.0, 0.0], [3.5138, 1.7569, 1.7569], [5.2707, 0.0, 1.7569], [5.2707, 1.7569, 0.0], [3.5138, 0.0, 3.5138], [3.5138, 1.7569, 5.2707], [5.2707, 0.0, 5.2707], [5.2707, 1.7569, 3.5138], [3.5138, 0.0, 7.0276], [3.5138, 1.7569, 8.7845], [5.2707, 0.0, 8.7845], [5.2707, 1.7569, 7.0276], [3.5138, 3.5138, 0.0], [3.5138, 5.2707, 1.7569], [5.2707, 3.5138, 1.7569], [5.2707, 5.2707, 0.0], [3.5138, 3.5138, 3.5138], [3.5138, 5.2707, 5.2707], [5.2707, 3.5138, 5.2707], [5.2707, 5.2707, 3.5138], [3.5138, 3.5138, 7.0276], [3.5138, 5.2707, 8.7845], [5.2707, 3.5138, 8.7845], [5.2707, 5.2707, 7.0276], [3.5138, 7.0276, 0.0], [3.5138, 8.7845, 1.7569], [5.2707, 7.0276, 1.7569], [5.2707, 8.7845, 0.0], [3.5138, 7.0276, 3.5138], [3.5138, 8.7845, 5.2707], [5.2707, 7.0276, 5.2707], [5.2707, 8.7845, 3.5138], [3.5138, 7.0276, 7.0276], [3.5138, 8.7845, 8.7845], [5.2707, 7.0276, 8.7845], [5.2707, 8.7845, 7.0276], [7.0276, 0.0, 0.0], [7.0276, 1.7569, 1.7569], [8.7845, 0.0, 1.7569], [8.7845, 1.7569, 0.0], [7.0276, 0.0, 3.5138], [7.0276, 1.7569, 5.2707], [8.7845, 0.0, 5.2707], [8.7845, 1.7569, 3.5138], [7.0276, 0.0, 7.0276], [7.0276, 1.7569, 8.7845], [8.7845, 0.0, 8.7845], [8.7845, 1.7569, 7.0276], [7.0276, 3.5138, 0.0], [7.0276, 5.2707, 1.7569], [8.7845, 3.5138, 1.7569], [8.7845, 5.2707, 0.0], [7.0276, 3.5138, 3.5138], [7.0276, 5.2707, 5.2707], [8.7845, 3.5138, 5.2707], [8.7845, 5.2707, 3.5138], [7.0276, 3.5138, 7.0276], [7.0276, 5.2707, 8.7845], [8.7845, 3.5138, 8.7845], [8.7845, 5.2707, 7.0276], [7.0276, 7.0276, 0.0], [7.0276, 8.7845, 1.7569], [8.7845, 7.0276, 1.7569], [8.7845, 8.7845, 0.0], [7.0276, 7.0276, 3.5138], [7.0276, 8.7845, 5.2707], [8.7845, 7.0276, 5.2707], [8.7845, 8.7845, 3.5138], [7.0276, 7.0276, 7.0276], [7.0276, 8.7845, 8.7845], [8.7845, 7.0276, 8.7845], [8.7845, 8.7845, 7.0276]]}}, {"cell": "grain with one In", "site": "in place of one Co, 12 neighbours at 2.59 Å and the next at 3.51", "energy_from_the_grain_eV": 0.0, "dft_version": "0.2.0", "k_mesh": [6, 6, 6], "energy_eV": -554686.6184550587, "stress_GPa": [[-1.4537, -0.0, -0.0], [-0.0, -1.4537, 0.0], [-0.0, 0.0, -1.4537]], "total_site_moment_bohr_magnetons": 207.36, "start_made_by": "relaxation in the learned potential PET-OMat", "start_angstrom": {"symbols": ["In", "Co", "Co", "Co", "Co", "Co", "Co", "Co", "Co", "Co", "Co", "Co", "Co", "Co", "Co", "Co", "Co", "Co", "Co", "Co", "Co", "Co", "Co", "Co", "Co", "Co", "Co", "Co", "Co", "Co", "Co", "Co", "Co", "Co", "Co", "Co", "Co", "Co", "Co", "Co", "Co", "Co", "Co", "Co", "Co", "Co", "Co", "Co", "Co", "Co", "Co", "Co", "Co", "Co", "Co", "Co", "Co", "Co", "Co", "Co", "Co", "Co", "Co", "Co", "Co", "Co", "Co", "Co", "Co", "Co", "Co", "Co", "Co", "Co", "Co", "Co", "Co", "Co", "Co", "Co", "Co", "Co", "Co", "Co", "Co", "Co", "Co", "Co", "Co", "Co", "Co", "Co", "Co", "Co", "Co", "Co", "Co", "Co", "Co", "Co", "Co", "Co", "Co", "Co", "Co", "Co", "Co", "Co"], "cell": [[10.5414, 0.0, 0.0], [0.0, 10.5414, 0.0], [0.0, 0.0, 10.5414]], "positions": [[0.001141, 0.002503, 0.005775], [0.001141, 1.84635, 1.849622], [1.844988, 0.002503, 1.849622], [1.844988, 1.84635, 0.005775], [0.001141, 0.002503, 3.505413], [0.001141, 1.7567, 5.276475], [1.755339, 0.002503, 5.276475], [1.768787, 1.770148, 3.531954], [0.001141, 0.002503, 7.047537], [0.001141, 1.84635, 8.703328], [1.844988, 0.002503, 8.703328], [1.768787, 1.770148, 7.020996], [0.001141, 3.502141, 0.005775], [0.001141, 5.273203, 1.759972], [1.768787, 3.528682, 1.77342], [1.755339, 5.273203, 0.005775], [0.001141, 3.530869, 3.534141], [0.001141, 5.273203, 5.276475], [1.76281, 3.524374, 5.276475], [1.76281, 5.273203, 3.527646], [0.001141, 3.530869, 7.018809], [0.001141, 5.273203, 8.792978], [1.768787, 3.528682, 8.77953], [1.76281, 5.273203, 7.025304], [0.001141, 7.044265, 0.005775], [0.001141, 8.700056, 1.849622], [1.768787, 7.017725, 1.77342], [1.844988, 8.700056, 0.005775], [0.001141, 7.015537, 3.534141], [0.001141, 8.789706, 5.276475], [1.76281, 7.022032, 5.276475], [1.768787, 8.776258, 3.531954], [0.001141, 7.015537, 7.018809], [0.001141, 8.700056, 8.703328], [1.768787, 7.017725, 8.77953], [1.768787, 8.776258, 7.020996], [3.50078, 0.002503, 0.005775], [3.52732, 1.770148, 1.77342], [5.271841, 0.002503, 1.759972], [5.271841, 1.7567, 0.005775], [3.529507, 0.002503, 3.534141], [3.523013, 1.764172, 5.276475], [5.271841, 0.002503, 5.276475], [5.271841, 1.764172, 3.527646], [3.529507, 0.002503, 7.018809], [3.52732, 1.770148, 8.77953], [5.271841, 0.002503, 8.792978], [5.271841, 1.764172, 7.025304], [3.529507, 3.530869, 0.005775], [3.523013, 5.273203, 1.767444], [5.271841, 3.524374, 1.767444], [5.271841, 5.273203, 0.005775], [3.52084, 3.522202, 3.525474], [3.518252, 5.273203, 5.276475], [5.271841, 3.519614, 5.276475], [5.271841, 5.273203, 3.522886], [3.52084, 3.522202, 7.027476], [3.523013, 5.273203, 8.785506], [5.271841, 3.524374, 8.785506], [5.271841, 5.273203, 7.030064], [3.529507, 7.015537, 0.005775], [3.52732, 8.776258, 1.77342], [5.271841, 7.022032, 1.767444], [5.271841, 8.789706, 0.005775], [3.52084, 7.024204, 3.525474], [3.523013, 8.782234, 5.276475], [5.271841, 7.026792, 5.276475], [5.271841, 8.782234, 3.527646], [3.52084, 7.024204, 7.027476], [3.52732, 8.776258, 8.77953], [5.271841, 7.022032, 8.785506], [5.271841, 8.782234, 7.025304], [7.042903, 0.002503, 0.005775], [7.016363, 1.770148, 1.77342], [8.698695, 0.002503, 1.849622], [8.698695, 1.84635, 0.005775], [7.014175, 0.002503, 3.534141], [7.02067, 1.764172, 5.276475], [8.788344, 0.002503, 5.276475], [8.774896, 1.770148, 3.531954], [7.014175, 0.002503, 7.018809], [7.016363, 1.770148, 8.77953], [8.698695, 0.002503, 8.703328], [8.774896, 1.770148, 7.020996], [7.014175, 3.530869, 0.005775], [7.02067, 5.273203, 1.767444], [8.774896, 3.528682, 1.77342], [8.788344, 5.273203, 0.005775], [7.022842, 3.522202, 3.525474], [7.02543, 5.273203, 5.276475], [8.780872, 3.524374, 5.276475], [8.780872, 5.273203, 3.527646], [7.022842, 3.522202, 7.027476], [7.02067, 5.273203, 8.785506], [8.774896, 3.528682, 8.77953], [8.780872, 5.273203, 7.025304], [7.014175, 7.015537, 0.005775], [7.016363, 8.776258, 1.77342], [8.774896, 7.017725, 1.77342], [8.698695, 8.700056, 0.005775], [7.022842, 7.024204, 3.525474], [7.02067, 8.782234, 5.276475], [8.780872, 7.022032, 5.276475], [8.774896, 8.776258, 3.531954], [7.022842, 7.024204, 7.027476], [7.016363, 8.776258, 8.77953], [8.774896, 7.017725, 8.77953], [8.774896, 8.776258, 7.020996]]}, "relaxed_by_dft_angstrom": {"symbols": ["In", "Co", "Co", "Co", "Co", "Co", "Co", "Co", "Co", "Co", "Co", "Co", "Co", "Co", "Co", "Co", "Co", "Co", "Co", "Co", "Co", "Co", "Co", "Co", "Co", "Co", "Co", "Co", "Co", "Co", "Co", "Co", "Co", "Co", "Co", "Co", "Co", "Co", "Co", "Co", "Co", "Co", "Co", "Co", "Co", "Co", "Co", "Co", "Co", "Co", "Co", "Co", "Co", "Co", "Co", "Co", "Co", "Co", "Co", "Co", "Co", "Co", "Co", "Co", "Co", "Co", "Co", "Co", "Co", "Co", "Co", "Co", "Co", "Co", "Co", "Co", "Co", "Co", "Co", "Co", "Co", "Co", "Co", "Co", "Co", "Co", "Co", "Co", "Co", "Co", "Co", "Co", "Co", "Co", "Co", "Co", "Co", "Co", "Co", "Co", "Co", "Co", "Co", "Co", "Co", "Co", "Co", "Co"], "cell": [[10.5414, 0.0, 0.0], [0.0, 10.5414, 0.0], [0.0, 0.0, 10.5414]], "positions": [[0.001141, 0.002503, 0.005775], [0.001141, 1.832801, 1.836073], [1.831439, 0.002503, 1.836073], [1.831439, 1.832801, 0.005775], [0.001141, 0.002503, 3.512957], [0.001141, 1.760202, 5.276475], [1.75884, 0.002503, 5.276475], [1.771023, 1.772385, 3.532833], [0.001141, 0.002503, 7.039993], [0.001141, 1.832801, 8.716877], [1.831439, 0.002503, 8.716877], [1.771023, 1.772385, 7.020117], [0.001141, 3.509685, 0.005775], [0.001141, 5.273203, 1.763474], [1.771023, 3.529561, 1.775657], [1.75884, 5.273203, 0.005775], [0.001141, 3.529551, 3.532823], [0.001141, 5.273203, 5.276475], [1.763329, 3.524369, 5.276475], [1.763329, 5.273203, 3.527641], [0.001141, 3.529551, 7.020127], [0.001141, 5.273203, 8.789476], [1.771023, 3.529561, 8.777293], [1.763329, 5.273203, 7.025309], [0.001141, 7.036721, 0.005775], [0.001141, 8.713605, 1.836073], [1.771023, 7.016845, 1.775657], [1.831439, 8.713605, 0.005775], [0.001141, 7.016855, 3.532823], [0.001141, 8.786204, 5.276475], [1.763329, 7.022037, 5.276475], [1.771023, 8.774021, 3.532833], [0.001141, 7.016855, 7.020127], [0.001141, 8.713605, 8.716877], [1.771023, 7.016845, 8.777293], [1.771023, 8.774021, 7.020117], [3.508324, 0.002503, 0.005775], [3.5282, 1.772385, 1.775657], [5.271841, 0.002503, 1.763474], [5.271841, 1.760202, 0.005775], [3.528189, 0.002503, 3.532823], [3.523007, 1.764691, 5.276475], [5.271841, 0.002503, 5.276475], [5.271841, 1.764691, 3.527641], [3.528189, 0.002503, 7.020127], [3.5282, 1.772385, 8.777293], [5.271841, 0.002503, 8.789476], [5.271841, 1.764691, 7.025309], [3.528189, 3.529551, 0.005775], [3.523007, 5.273203, 1.767963], [5.271841, 3.524369, 1.767963], [5.271841, 5.273203, 0.005775], [3.520855, 3.522217, 3.525489], [3.519045, 5.273203, 5.276475], [5.271841, 3.520407, 5.276475], [5.271841, 5.273203, 3.523678], [3.520855, 3.522217, 7.027461], [3.523007, 5.273203, 8.784987], [5.271841, 3.524369, 8.784987], [5.271841, 5.273203, 7.029272], [3.528189, 7.016855, 0.005775], [3.5282, 8.774021, 1.775657], [5.271841, 7.022037, 1.767963], [5.271841, 8.786204, 0.005775], [3.520855, 7.024189, 3.525489], [3.523007, 8.781715, 5.276475], [5.271841, 7.026, 5.276475], [5.271841, 8.781715, 3.527641], [3.520855, 7.024189, 7.027461], [3.5282, 8.774021, 8.777293], [5.271841, 7.022037, 8.784987], [5.271841, 8.781715, 7.025309], [7.035359, 0.002503, 0.005775], [7.015483, 1.772385, 1.775657], [8.712243, 0.002503, 1.836073], [8.712243, 1.832801, 0.005775], [7.015493, 0.002503, 3.532823], [7.020676, 1.764691, 5.276475], [8.784843, 0.002503, 5.276475], [8.772659, 1.772385, 3.532833], [7.015493, 0.002503, 7.020127], [7.015483, 1.772385, 8.777293], [8.712243, 0.002503, 8.716877], [8.772659, 1.772385, 7.020117], [7.015493, 3.529551, 0.005775], [7.020676, 5.273203, 1.767963], [8.772659, 3.529561, 1.775657], [8.784843, 5.273203, 0.005775], [7.022827, 3.522217, 3.525489], [7.024638, 5.273203, 5.276475], [8.780354, 3.524369, 5.276475], [8.780354, 5.273203, 3.527641], [7.022827, 3.522217, 7.027461], [7.020676, 5.273203, 8.784987], [8.772659, 3.529561, 8.777293], [8.780354, 5.273203, 7.025309], [7.015493, 7.016855, 0.005775], [7.015483, 8.774021, 1.775657], [8.772659, 7.016845, 1.775657], [8.712243, 8.713605, 0.005775], [7.022827, 7.024189, 3.525489], [7.020676, 8.781715, 5.276475], [8.780354, 7.022037, 5.276475], [8.772659, 8.774021, 3.532833], [7.022827, 7.024189, 7.027461], [7.015483, 8.774021, 8.777293], [8.772659, 7.016845, 8.777293], [8.772659, 8.774021, 7.020117]]}}, {"cell": "clean Σ5(210) tilt boundary", "dft_version": "0.2.0", "k_mesh": [5, 4, 2], "energy_eV": -451566.4246210194, "stress_GPa": [[1.6314, -0.0106, 0.0351], [-0.0106, 3.216, 0.0229], [0.0351, 0.0229, 0.1059]], "total_site_moment_bohr_magnetons": 171.86, "start_made_by": "relaxation in the learned potential PET-OMat", "start_angstrom": {"symbols": ["Co", "Co", "Co", "Co", "Co", "Co", "Co", "Co", "Co", "Co", "Co", "Co", "Co", "Co", "Co", "Co", "Co", "Co", "Co", "Co", "Co", "Co", "Co", "Co", "Co", "Co", "Co", "Co", "Co", "Co", "Co", "Co", "Co", "Co", "Co", "Co", "Co", "Co", "Co", "Co", "Co", "Co", "Co", "Co", "Co", "Co", "Co", "Co", "Co", "Co", "Co", "Co", "Co", "Co", "Co", "Co", "Co", "Co", "Co", "Co", "Co", "Co", "Co", "Co", "Co", "Co", "Co", "Co", "Co", "Co", "Co", "Co", "Co", "Co", "Co", "Co", "Co", "Co", "Co", "Co", "Co", "Co", "Co", "Co", "Co", "Co", "Co", "Co"], "cell": [[7.0276, 0.0, 0.0], [0.0, 7.857096, -0.0], [-1.7569, -0.78571, 17.805987]], "positions": [[1.753147, 3.133728, 14.070207], [3.510207, 4.693011, 14.590036], [1.753363, 6.259583, 15.442981], [1.753302, 3.944539, 16.295298], [3.510115, 5.486709, 17.005949], [5.267083, -0.78548, 17.817278], [1.753352, 1.585137, 0.82262], [3.510165, 3.127307, 1.533271], [3.510104, 0.812263, 2.385587], [1.75326, 2.378835, 3.238532], [3.510319, 3.938118, 3.758361], [1.752694, 5.520577, 12.975297], [1.753119, 3.137698, 11.877654], [3.509909, 4.696283, 11.354159], [3.509965, 2.325697, 10.513047], [1.753144, 3.947771, 9.649158], [1.753283, 1.571649, 8.914284], [3.510322, 3.124075, 8.17941], [1.753502, 4.74615, 7.315522], [1.753558, 2.375563, 6.474409], [3.510348, 3.934149, 5.950914], [3.510773, 1.551269, 4.853271], [3.510047, 7.062276, 14.070207], [5.267107, 0.764463, 14.590036], [3.510263, 2.331036, 15.442981], [3.510202, 0.015991, 16.295298], [5.267015, 1.558161, 17.005949], [-0.003617, 3.143068, 17.817278], [3.510252, 5.513685, 0.82262], [5.267065, 7.055855, 1.533271], [5.267004, 4.740811, 2.385587], [3.51016, 6.307383, 3.238532], [5.267219, 0.00957, 3.758361], [3.509594, 1.59203, 12.975297], [3.510019, 7.066245, 11.877654], [5.266809, 0.767735, 11.354159], [5.266865, 6.254244, 10.513047], [3.510044, 0.019223, 9.649158], [3.510183, 5.500197, 8.914284], [5.267222, 7.052623, 8.17941], [3.510402, 0.817602, 7.315522], [3.510458, 6.304111, 6.474409], [5.267248, 0.005601, 5.950914], [5.267673, 5.479817, 4.853271], [5.266947, 3.133728, 14.070207], [-0.003593, 4.693011, 14.590036], [5.267163, 6.259583, 15.442981], [5.267102, 3.944539, 16.295298], [-0.003685, 5.486709, 17.005949], [1.753283, -0.78548, 17.817278], [5.267152, 1.585137, 0.82262], [-0.003635, 3.127307, 1.533271], [-0.003696, 0.812263, 2.385587], [5.26706, 2.378835, 3.238532], [-0.003481, 3.938118, 3.758361], [5.266494, 5.520577, 12.975297], [5.266919, 3.137698, 11.877654], [-0.003891, 4.696283, 11.354159], [-0.003835, 2.325697, 10.513047], [5.266944, 3.947771, 9.649158], [5.267083, 1.571649, 8.914284], [-0.003478, 3.124075, 8.17941], [5.267302, 4.74615, 7.315522], [5.267358, 2.375563, 6.474409], [-0.003452, 3.934149, 5.950914], [-0.003027, 1.551269, 4.853271], [-0.003753, 7.062276, 14.070207], [1.753307, 0.764463, 14.590036], [-0.003537, 2.331036, 15.442981], [-0.003598, 0.015991, 16.295298], [1.753215, 1.558161, 17.005949], [3.510183, 3.143068, 17.817278], [-0.003548, 5.513685, 0.82262], [1.753265, 7.055855, 1.533271], [1.753204, 4.740811, 2.385587], [-0.00364, 6.307383, 3.238532], [1.753419, 0.00957, 3.758361], [-0.004206, 1.59203, 12.975297], [-0.003781, 7.066245, 11.877654], [1.753009, 0.767735, 11.354159], [1.753065, 6.254244, 10.513047], [-0.003756, 0.019223, 9.649158], [-0.003617, 5.500197, 8.914284], [1.753422, 7.052623, 8.17941], [-0.003398, 0.817602, 7.315522], [-0.003342, 6.304111, 6.474409], [1.753448, 0.005601, 5.950914], [1.753873, 5.479817, 4.853271]]}, "relaxed_by_dft_angstrom": {"symbols": ["Co", "Co", "Co", "Co", "Co", "Co", "Co", "Co", "Co", "Co", "Co", "Co", "Co", "Co", "Co", "Co", "Co", "Co", "Co", "Co", "Co", "Co", "Co", "Co", "Co", "Co", "Co", "Co", "Co", "Co", "Co", "Co", "Co", "Co", "Co", "Co", "Co", "Co", "Co", "Co", "Co", "Co", "Co", "Co", "Co", "Co", "Co", "Co", "Co", "Co", "Co", "Co", "Co", "Co", "Co", "Co", "Co", "Co", "Co", "Co", "Co", "Co", "Co", "Co", "Co", "Co", "Co", "Co", "Co", "Co", "Co", "Co", "Co", "Co", "Co", "Co", "Co", "Co", "Co", "Co", "Co", "Co", "Co", "Co", "Co", "Co", "Co", "Co"], "cell": [[7.0276, 0.0, 0.0], [0.0, 7.857096, 0.0], [-1.7569, -0.78571, 17.805987]], "positions": [[1.753403, 3.126752, 14.063715], [3.510309, 4.68473, 14.605615], [1.753304, 6.254845, 15.459917], [1.75337, 3.94184, 16.287407], [3.510266, 5.491234, 17.007361], [5.267083, -0.78548, 17.817278], [1.753201, 1.580612, 0.821207], [3.510097, 3.130007, 1.541161], [3.510163, 0.817001, 2.368651], [1.753158, 2.387116, 3.222953], [3.510063, 3.945094, 3.764853], [1.753025, 5.52484, 12.976732], [1.752983, 3.131037, 11.879602], [3.509924, 4.687573, 11.351225], [3.509956, 2.321942, 10.498071], [1.753191, 3.946679, 9.653115], [1.753283, 1.571649, 8.914284], [3.510276, 3.125167, 8.175454], [1.753511, 4.749904, 7.330497], [1.753543, 2.384273, 6.477343], [3.510484, 3.940809, 5.948966], [3.510442, 1.547006, 4.851836], [3.510303, 7.0553, 14.063715], [5.267209, 0.756182, 14.605615], [3.510204, 2.326297, 15.459917], [3.51027, 0.013292, 16.287407], [5.267166, 1.562686, 17.007361], [-0.003617, 3.143068, 17.817278], [3.510101, 5.50916, 0.821207], [5.266997, 7.058555, 1.541161], [5.267063, 4.745549, 2.368651], [3.510058, 6.315664, 3.222953], [5.266963, 0.016546, 3.764853], [3.509925, 1.596292, 12.976732], [3.509883, 7.059585, 11.879602], [5.266824, 0.759025, 11.351225], [5.266856, 6.25049, 10.498071], [3.510091, 0.018131, 9.653115], [3.510183, 5.500197, 8.914284], [5.267176, 7.053715, 8.175454], [3.510411, 0.821356, 7.330497], [3.510443, 6.312821, 6.477343], [5.267384, 0.012261, 5.948966], [5.267342, 5.475554, 4.851836], [5.267203, 3.126752, 14.063715], [-0.003491, 4.68473, 14.605615], [5.267104, 6.254845, 15.459917], [5.26717, 3.94184, 16.287407], [-0.003534, 5.491234, 17.007361], [1.753283, -0.78548, 17.817278], [5.267001, 1.580612, 0.821207], [-0.003703, 3.130007, 1.541161], [-0.003637, 0.817001, 2.368651], [5.266958, 2.387116, 3.222953], [-0.003737, 3.945094, 3.764853], [5.266825, 5.52484, 12.976732], [5.266783, 3.131037, 11.879602], [-0.003876, 4.687573, 11.351225], [-0.003844, 2.321942, 10.498071], [5.266991, 3.946679, 9.653115], [5.267083, 1.571649, 8.914284], [-0.003524, 3.125167, 8.175454], [5.267311, 4.749904, 7.330497], [5.267343, 2.384273, 6.477343], [-0.003316, 3.940809, 5.948966], [-0.003358, 1.547006, 4.851836], [-0.003497, 7.0553, 14.063715], [1.753409, 0.756182, 14.605615], [-0.003596, 2.326297, 15.459917], [-0.00353, 0.013292, 16.287407], [1.753366, 1.562686, 17.007361], [3.510183, 3.143068, 17.817278], [-0.003699, 5.50916, 0.821207], [1.753197, 7.058555, 1.541161], [1.753263, 4.745549, 2.368651], [-0.003742, 6.315664, 3.222953], [1.753163, 0.016546, 3.764853], [-0.003875, 1.596292, 12.976732], [-0.003917, 7.059585, 11.879602], [1.753024, 0.759025, 11.351225], [1.753056, 6.25049, 10.498071], [-0.003709, 0.018131, 9.653115], [-0.003617, 5.500197, 8.914284], [1.753376, 7.053715, 8.175454], [-0.003389, 0.821356, 7.330497], [-0.003357, 6.312821, 6.477343], [1.753584, 0.012261, 5.948966], [1.753542, 5.475554, 4.851836]]}}, {"cell": "Σ5(210) tilt boundary with one In", "site": "in place of one Co, 0.0 Å from site 3, 12 neighbours at 2.66–2.69 Å and the next at 3.48", "energy_from_the_grain_eV": -1.132, "dft_version": "0.2.0", "k_mesh": [5, 4, 2], "energy_eV": -452046.52126503235, "stress_GPa": [[-0.1123, -0.0107, 0.022], [-0.0107, 1.6449, -0.0111], [0.022, -0.0111, -2.0253]], "total_site_moment_bohr_magnetons": 168.77, "start_made_by": "relaxation in the learned potential PET-OMat", "start_angstrom": {"symbols": ["Co", "Co", "Co", "Co", "Co", "Co", "Co", "Co", "Co", "Co", "Co", "Co", "Co", "Co", "Co", "Co", "Co", "Co", "Co", "Co", "Co", "Co", "Co", "Co", "Co", "Co", "Co", "Co", "Co", "Co", "Co", "Co", "Co", "Co", "Co", "Co", "Co", "Co", "Co", "Co", "Co", "Co", "Co", "Co", "Co", "Co", "Co", "Co", "Co", "Co", "Co", "Co", "Co", "Co", "Co", "Co", "Co", "Co", "Co", "Co", "Co", "Co", "Co", "Co", "Co", "Co", "Co", "Co", "Co", "Co", "Co", "Co", "Co", "Co", "Co", "Co", "Co", "In", "Co", "Co", "Co", "Co", "Co", "Co", "Co", "Co", "Co", "Co"], "cell": [[7.0276, 0.0, 0.0], [0.0, 7.857096, 0.0], [-1.7569, -0.78571, 17.805987]], "positions": [[1.834602, 3.165176, 14.086991], [3.510136, 4.70574, 14.693614], [1.753948, 6.244262, 15.492425], [1.751713, 3.938566, 16.334404], [3.510204, 5.486901, 17.054534], [5.277818, -0.793131, 17.846162], [1.752951, 1.578735, 0.84555], [3.509183, 3.133418, 1.575067], [3.509148, 0.824819, 2.383985], [1.752889, 2.397315, 3.244287], [3.510578, 3.95971, 3.774228], [1.785177, 5.508313, 12.981122], [1.832233, 3.170175, 11.869016], [3.509083, 4.712706, 11.272716], [3.510092, 2.332973, 10.433625], [1.752256, 3.949666, 9.620587], [1.753268, 1.581122, 8.863489], [3.510394, 3.133344, 8.140591], [1.748803, 4.759344, 7.315402], [1.75312, 2.400389, 6.438664], [3.510473, 3.963432, 5.943625], [3.509547, 1.554046, 4.847416], [3.510531, 7.044394, 14.071964], [5.193581, 0.740881, 14.75597], [3.510105, 2.332944, 15.539576], [3.51016, -0.005889, 16.3322], [5.267637, 1.561389, 17.063442], [-0.003651, 3.141223, 17.858127], [3.507171, 5.51078, 0.852266], [5.266727, 7.063944, 1.562326], [5.265993, 4.758218, 2.391962], [3.510768, 6.328972, 3.246258], [5.266568, 0.029897, 3.770892], [3.509208, 1.562562, 12.978582], [3.509933, 7.055784, 11.880409], [5.198127, 0.750511, 11.205158], [5.265781, 6.246347, 10.478621], [3.510072, 0.007749, 9.617149], [3.51023, 5.506738, 8.875872], [5.281592, 7.05263, 8.158647], [3.510416, 0.828479, 7.308493], [3.510059, 6.328701, 6.46259], [5.26973, 0.023152, 5.946254], [5.268072, 5.490222, 4.854233], [5.186264, 3.165484, 14.086834], [-0.003759, 4.65048, 14.60734], [5.266502, 6.244399, 15.492725], [5.268636, 3.938621, 16.334141], [-0.003684, 5.48563, 17.026023], [1.742261, -0.793053, 17.845917], [5.266917, 1.577856, 0.853547], [-0.003083, 3.132886, 1.573539], [-0.002648, 0.824821, 2.384585], [5.266933, 2.398703, 3.248294], [-0.004076, 3.961394, 3.769613], [5.234425, 5.508075, 12.981403], [5.187701, 3.171307, 11.868858], [-0.004073, 4.657342, 11.360858], [-0.004118, 2.369916, 10.404019], [5.268013, 3.949947, 9.620547], [5.267084, 1.581289, 8.863724], [-0.00363, 3.132897, 8.143545], [5.271977, 4.759175, 7.315095], [5.266722, 2.400359, 6.43724], [-0.002876, 3.956832, 5.93635], [-0.002252, 1.552902, 4.848599], [-0.003264, 6.964502, 14.089047], [1.826854, 0.740975, 14.756881], [-0.003492, 2.369592, 15.568171], [-0.003416, 0.014149, 16.294613], [1.752988, 1.561865, 17.064469], [3.510014, 3.144161, 17.864915], [-0.001083, 5.510481, 0.852708], [1.753064, 7.059287, 1.559736], [1.754145, 4.758236, 2.397749], [-0.004759, 6.330199, 3.245953], [1.753787, 0.027244, 3.770537], [-0.003504, 1.57325, 12.983418], [-0.003318, 6.97151, 11.865239], [1.821028, 0.7507, 11.204323], [1.754198, 6.246557, 10.477714], [-0.003805, 0.027349, 9.656473], [-0.003671, 5.501162, 8.910762], [1.739118, 7.052914, 8.158489], [-0.00354, 0.831199, 7.315927], [-0.003853, 6.322591, 6.468911], [1.751645, 0.023176, 5.946202], [1.75305, 5.490446, 4.854659]]}, "relaxed_by_dft_angstrom": {"symbols": ["Co", "Co", "Co", "Co", "Co", "Co", "Co", "Co", "Co", "Co", "Co", "Co", "Co", "Co", "Co", "Co", "Co", "Co", "Co", "Co", "Co", "Co", "Co", "Co", "Co", "Co", "Co", "Co", "Co", "Co", "Co", "Co", "Co", "Co", "Co", "Co", "Co", "Co", "Co", "Co", "Co", "Co", "Co", "Co", "Co", "Co", "Co", "Co", "Co", "Co", "Co", "Co", "Co", "Co", "Co", "Co", "Co", "Co", "Co", "Co", "Co", "Co", "Co", "Co", "Co", "Co", "Co", "Co", "Co", "Co", "Co", "Co", "Co", "Co", "Co", "Co", "Co", "In", "Co", "Co", "Co", "Co", "Co", "Co", "Co", "Co", "Co", "Co"], "cell": [[7.0276, 0.0, 0.0], [0.0, 7.857096, 0.0], [-1.7569, -0.78571, 17.805987]], "positions": [[1.848852, 3.159894, 14.091114], [3.510416, 4.715871, 14.696847], [1.747216, 6.236642, 15.491118], [1.750262, 3.933853, 16.334388], [3.510035, 5.482636, 17.047391], [5.272359, -0.793359, 17.849014], [1.753328, 1.582563, 0.849163], [3.507983, 3.134523, 1.569987], [3.5096, 0.825772, 2.390996], [1.753183, 2.399219, 3.253253], [3.509625, 3.957039, 3.770113], [1.787622, 5.504736, 12.982274], [1.844712, 3.169761, 11.868639], [3.509869, 4.725453, 11.267378], [3.50999, 2.340214, 10.419538], [1.750339, 3.944258, 9.619721], [1.755879, 1.578214, 8.863886], [3.510222, 3.134201, 8.136693], [1.753295, 4.760263, 7.313394], [1.754225, 2.401706, 6.439911], [3.509818, 3.96099, 5.937772], [3.509481, 1.549037, 4.846114], [3.510452, 7.046052, 14.075803], [5.211612, 0.734337, 14.746349], [3.510196, 2.336453, 15.551876], [3.510167, -0.009899, 16.339983], [5.265912, 1.556149, 17.064219], [-0.003722, 3.141825, 17.862999], [3.508641, 5.51236, 0.854006], [5.266634, 7.062309, 1.564727], [5.267411, 4.76145, 2.400703], [3.51118, 6.329564, 3.25669], [5.267619, 0.028918, 3.769637], [3.509939, 1.570801, 12.980758], [3.509809, 7.058358, 11.879287], [5.212083, 0.747151, 11.209947], [5.272452, 6.239676, 10.481004], [3.510176, 0.006577, 9.608897], [3.510078, 5.502013, 8.883858], [5.272991, 7.053281, 8.157126], [3.510186, 0.8303, 7.304169], [3.509785, 6.328661, 6.445542], [5.272238, 0.024152, 5.945721], [5.269481, 5.486681, 4.853718], [5.171371, 3.15981, 14.090831], [-0.003655, 4.66108, 14.61778], [5.273106, 6.236623, 15.49142], [5.270119, 3.933604, 16.334147], [-0.003495, 5.483588, 17.033891], [1.747965, -0.79333, 17.848839], [5.266747, 1.582727, 0.852849], [-0.001698, 3.135103, 1.570429], [-0.003473, 0.826488, 2.390923], [5.266701, 2.400065, 3.255458], [-0.003285, 3.955541, 3.771858], [5.232518, 5.504562, 12.981872], [5.175222, 3.169691, 11.868321], [-0.003656, 4.670328, 11.34826], [-0.003755, 2.356539, 10.428468], [5.269691, 3.944469, 9.619584], [5.26454, 1.578285, 8.863298], [-0.003579, 3.132405, 8.141723], [5.267087, 4.760187, 7.312443], [5.266747, 2.401424, 6.43881], [-0.003104, 3.960813, 5.94066], [-0.002611, 1.553597, 4.846384], [-0.003792, 6.996181, 14.088761], [1.809291, 0.734123, 14.745639], [-0.00381, 2.353296, 15.538068], [-0.003595, 0.001635, 16.319625], [1.754054, 1.556222, 17.063685], [3.510085, 3.144655, 17.868035], [-0.002209, 5.512307, 0.853232], [1.75343, 7.058899, 1.561751], [1.752827, 4.759718, 2.398512], [-0.004998, 6.329225, 3.252981], [1.752317, 0.026856, 3.768126], [-0.003764, 1.594101, 12.983882], [-0.003814, 7.005304, 11.863365], [1.807981, 0.746924, 11.210173], [1.747376, 6.239766, 10.480846], [-0.003786, 0.016657, 9.627644], [-0.003668, 5.499939, 8.901149], [1.747389, 7.053611, 8.156638], [-0.003217, 0.834464, 7.312346], [-0.002901, 6.32502, 6.462365], [1.74843, 0.025451, 5.944502], [1.751085, 5.486851, 4.852887]]}}, {"cell": "Σ5(210) tilt boundary with one In", "site": "in place of one Co, 0.4 Å from site 2, 12 neighbours at 2.54–3.00 Å and the next at 3.19", "energy_from_the_grain_eV": -0.784, "dft_version": "0.2.0", "k_mesh": [5, 4, 2], "energy_eV": -452046.18585736235, "stress_GPa": [[-0.1105, -0.0115, 0.0225], [-0.0115, 1.3362, -0.3726], [0.0225, -0.3726, -1.7786]], "total_site_moment_bohr_magnetons": 168.91, "start_made_by": "relaxation in the learned potential PET-OMat", "start_angstrom": {"symbols": ["Co", "Co", "Co", "Co", "Co", "Co", "Co", "Co", "Co", "Co", "Co", "Co", "Co", "Co", "Co", "Co", "Co", "Co", "Co", "Co", "Co", "Co", "Co", "Co", "Co", "Co", "Co", "Co", "Co", "Co", "Co", "Co", "Co", "Co", "Co", "Co", "Co", "Co", "Co", "Co", "Co", "Co", "Co", "Co", "Co", "Co", "Co", "Co", "Co", "Co", "Co", "Co", "Co", "Co", "Co", "Co", "Co", "In", "Co", "Co", "Co", "Co", "Co", "Co", "Co", "Co", "Co", "Co", "Co", "Co", "Co", "Co", "Co", "Co", "Co", "Co", "Co", "Co", "Co", "Co", "Co", "Co", "Co", "Co", "Co", "Co", "Co", "Co"], "cell": [[7.0276, 0.0, 0.0], [0.0, 7.857096, 0.0], [-1.7569, -0.78571, 17.805987]], "positions": [[1.764329, 3.166282, 14.068553], [3.509973, 4.696525, 14.740113], [1.753296, 6.285465, 15.52259], [1.745868, 3.952716, 16.320932], [3.509476, 5.512443, 17.056798], [5.269017, -0.763838, 17.849752], [1.752834, 1.599249, 0.83756], [3.510024, 3.14579, 1.548839], [3.508961, 0.84026, 2.381813], [1.754116, 2.409491, 3.237168], [3.509846, 3.971502, 3.752611], [1.939107, 5.604234, 13.086719], [1.93524, 3.008436, 11.891875], [3.50959, 4.701367, 11.262751], [3.510214, 2.260543, 10.369458], [1.779203, 3.906024, 9.630087], [1.737638, 1.545734, 8.872433], [3.510573, 3.111769, 8.142215], [1.762273, 4.727991, 7.306698], [1.750596, 2.371354, 6.453818], [3.511084, 3.921872, 5.922635], [3.51002, 1.54707, 4.846579], [3.510157, 7.117023, 14.120672], [5.305478, 0.778098, 14.628377], [3.509803, 2.330884, 15.465324], [3.51001, 0.036633, 16.328951], [5.271862, 1.578751, 17.022287], [-0.004319, 3.155863, 17.836887], [3.509145, 5.526893, 0.843672], [5.265395, 7.08021, 1.564591], [5.269536, 4.767104, 2.372381], [3.509856, 6.338887, 3.250142], [5.269387, 0.041381, 3.765208], [3.510492, 1.509899, 12.989069], [3.509522, 7.064822, 11.885428], [5.24276, 0.735089, 11.292505], [5.246297, 6.279499, 10.45615], [3.510347, -0.035413, 9.62073], [3.510771, 5.475971, 8.8744], [5.264383, 7.025242, 8.144968], [3.51062, 0.803473, 7.310163], [3.510358, 6.298934, 6.438255], [5.270462, 0.00081, 5.936589], [5.276722, 5.47516, 4.845362], [5.256121, 3.165976, 14.068097], [-0.003685, 4.714722, 14.673866], [5.266456, 6.285041, 15.523256], [5.273909, 3.95226, 16.319353], [-0.003439, 5.508933, 17.039003], [1.750472, -0.763525, 17.849473], [5.266571, 1.602717, 0.845115], [-0.00444, 3.148406, 1.552166], [-0.002967, 0.841999, 2.380291], [5.265362, 2.410638, 3.240474], [-0.003876, 3.963641, 3.765988], [5.080482, 5.604862, 13.086759], [5.085416, 3.00866, 11.891106], [-0.003893, 4.630359, 11.637354], [-0.003916, 2.23498, 10.500813], [5.241753, 3.906297, 9.629993], [5.28329, 1.545969, 8.872537], [-0.003144, 3.107434, 8.176708], [5.259258, 4.727801, 7.306685], [5.270054, 2.371212, 6.453437], [-0.002678, 3.923796, 5.945931], [-0.002548, 1.552508, 4.844864], [-0.003892, 7.027451, 14.078747], [1.713925, 0.777939, 14.627341], [-0.00388, 2.356783, 15.469307], [-0.004145, 0.031176, 16.301535], [1.747805, 1.578395, 17.020851], [3.509946, 3.153887, 17.828422], [-0.003545, 5.527672, 0.839328], [1.754011, 7.076463, 1.56128], [1.750182, 4.76703, 2.375847], [-0.004126, 6.336055, 3.234314], [1.750499, 0.039546, 3.764608], [-0.004177, 1.630554, 12.968255], [-0.002228, 7.221867, 11.905712], [1.777182, 0.736008, 11.291192], [1.773762, 6.279227, 10.455421], [-0.003407, -0.011952, 9.607805], [-0.003157, 5.484557, 8.841545], [1.75667, 7.025451, 8.144418], [-0.00311, 0.803961, 7.305636], [-0.003491, 6.294633, 6.47657], [1.751646, 0.00093, 5.9362], [1.744511, 5.475642, 4.846483]]}, "relaxed_by_dft_angstrom": {"symbols": ["Co", "Co", "Co", "Co", "Co", "Co", "Co", "Co", "Co", "Co", "Co", "Co", "Co", "Co", "Co", "Co", "Co", "Co", "Co", "Co", "Co", "Co", "Co", "Co", "Co", "Co", "Co", "Co", "Co", "Co", "Co", "Co", "Co", "Co", "Co", "Co", "Co", "Co", "Co", "Co", "Co", "Co", "Co", "Co", "Co", "Co", "Co", "Co", "Co", "Co", "Co", "Co", "Co", "Co", "Co", "Co", "Co", "In", "Co", "Co", "Co", "Co", "Co", "Co", "Co", "Co", "Co", "Co", "Co", "Co", "Co", "Co", "Co", "Co", "Co", "Co", "Co", "Co", "Co", "Co", "Co", "Co", "Co", "Co", "Co", "Co", "Co", "Co"], "cell": [[7.0276, 0.0, 0.0], [0.0, 7.857096, 0.0], [-1.7569, -0.78571, 17.805987]], "positions": [[1.741079, 3.184038, 14.06919], [3.51022, 4.707061, 14.73413], [1.757074, 6.296282, 15.51138], [1.747517, 3.960828, 16.322684], [3.509961, 5.515871, 17.052106], [5.267806, -0.758768, 17.850665], [1.753209, 1.605357, 0.83789], [3.50978, 3.150535, 1.547982], [3.508472, 0.844513, 2.384707], [1.755066, 2.411871, 3.243738], [3.509869, 3.970331, 3.751982], [1.954807, 5.611127, 13.076199], [1.993354, 3.018168, 11.893874], [3.509694, 4.718512, 11.257739], [3.509979, 2.232708, 10.344986], [1.770146, 3.891424, 9.626299], [1.737566, 1.525093, 8.868275], [3.510416, 3.105093, 8.129539], [1.761416, 4.724949, 7.298386], [1.75261, 2.366269, 6.458127], [3.509942, 3.925097, 5.919529], [3.508855, 1.539535, 4.84415], [3.510497, 7.13313, 14.128526], [5.308781, 0.795048, 14.62767], [3.510091, 2.348538, 15.453688], [3.510433, 0.049289, 16.333829], [5.267287, 1.584187, 17.026031], [-0.003854, 3.16463, 17.842886], [3.509101, 5.534645, 0.844221], [5.266062, 7.082452, 1.562509], [5.268733, 4.770401, 2.376758], [3.510625, 6.342565, 3.255609], [5.270477, 0.043234, 3.763124], [3.510404, 1.498615, 13.010908], [3.510076, 7.072588, 11.880957], [5.236299, 0.734154, 11.288857], [5.258722, 6.253273, 10.460274], [3.510143, -0.054435, 9.61184], [3.510202, 5.461005, 8.866141], [5.260327, 7.016352, 8.140251], [3.510424, 0.796811, 7.307881], [3.510346, 6.29661, 6.436518], [5.275204, -0.005375, 5.934088], [5.28023, 5.472855, 4.844826], [5.27951, 3.183937, 14.068806], [-0.003513, 4.727352, 14.692993], [5.263259, 6.295996, 15.511326], [5.272805, 3.960514, 16.321571], [-0.003527, 5.516939, 17.041318], [1.752435, -0.758839, 17.850443], [5.267066, 1.607652, 0.84935], [-0.003562, 3.152046, 1.551283], [-0.002092, 0.846274, 2.384272], [5.264828, 2.412899, 3.246183], [-0.00377, 3.964742, 3.762401], [5.065021, 5.610627, 13.075835], [5.026543, 3.018778, 11.893483], [-0.003564, 4.58194, 11.693123], [-0.003695, 2.231165, 10.49585], [5.249938, 3.891535, 9.626142], [5.282764, 1.525179, 8.868041], [-0.003755, 3.098977, 8.167966], [5.259252, 4.724859, 7.297858], [5.268254, 2.365826, 6.455925], [-0.002991, 3.921141, 5.942644], [-0.002155, 1.557635, 4.846268], [-0.003907, 7.045247, 14.074799], [1.711474, 0.794737, 14.626468], [-0.003513, 2.364153, 15.489509], [-0.003786, 0.034002, 16.309242], [1.753149, 1.58336, 17.024371], [3.510245, 3.157839, 17.830852], [-0.002823, 5.534924, 0.840738], [1.754055, 7.081666, 1.560063], [1.75134, 4.772546, 2.3819], [-0.004418, 6.340488, 3.240679], [1.749562, 0.039779, 3.763577], [-0.004392, 1.653336, 12.959108], [-0.004243, 7.194074, 11.897987], [1.783611, 0.73382, 11.289412], [1.761328, 6.25352, 10.460343], [-0.003793, -0.027705, 9.606935], [-0.003626, 5.466352, 8.85928], [1.76012, 7.016381, 8.140255], [-0.003598, 0.796374, 7.304211], [-0.003281, 6.288778, 6.473898], [1.745514, -0.004855, 5.934713], [1.740345, 5.473002, 4.845826]]}}, {"cell": "clean Σ5(310) tilt boundary", "dft_version": "0.2.0", "k_mesh": [5, 4, 2], "energy_eV": -492618.604804432, "stress_GPa": [[0.0488, 0.0481, -0.0132], [0.0481, 1.1617, 0.0395], [-0.0132, 0.0395, 0.5342]], "total_site_moment_bohr_magnetons": 187.54, "start_made_by": "relaxation in the learned potential PET-OMat", "start_angstrom": {"symbols": ["Co", "Co", "Co", "Co", "Co", "Co", "Co", "Co", "Co", "Co", "Co", "Co", "Co", "Co", "Co", "Co", "Co", "Co", "Co", "Co", "Co", "Co", "Co", "Co", "Co", "Co", "Co", "Co", "Co", "Co", "Co", "Co", "Co", "Co", "Co", "Co", "Co", "Co", "Co", "Co", "Co", "Co", "Co", "Co", "Co", "Co", "Co", "Co", "Co", "Co", "Co", "Co", "Co", "Co", "Co", "Co", "Co", "Co", "Co", "Co", "Co", "Co", "Co", "Co", "Co", "Co", "Co", "Co", "Co", "Co", "Co", "Co", "Co", "Co", "Co", "Co", "Co", "Co", "Co", "Co", "Co", "Co", "Co", "Co", "Co", "Co", "Co", "Co", "Co", "Co", "Co", "Co", "Co", "Co", "Co", "Co"], "cell": [[3.5138, 5.555806, 0.0], [-7.0276, 5.555806, 0.0], [0.0, 1.111161, 18.178242]], "positions": [[-2.636704, 10.810594, 14.196378], [-0.879789, 6.961, 14.578898], [-2.636742, 8.63243, 15.111154], [-4.393464, 4.709042, 15.663759], [-6.150515, 6.427801, 16.287619], [-0.879741, 8.071929, 16.793511], [-2.636578, 9.732866, 17.362056], [-4.393451, 5.840292, 17.896879], [-2.637217, 6.413641, 0.308053], [-0.88029, 8.076872, 0.842876], [-2.637127, 9.737809, 1.411421], [-0.880153, 5.826131, 1.917313], [-2.637203, 7.544891, 2.541173], [-0.880126, 9.177308, 3.093778], [-6.150879, 5.292933, 3.626034], [-0.880163, 6.999144, 4.008554], [-2.636998, 7.456499, 13.091003], [-0.879883, 9.191153, 13.092301], [-2.636728, 10.813626, 11.986656], [-0.880039, 6.962441, 11.600728], [-2.63668, 8.631593, 11.071899], [-4.393859, 4.705992, 10.527777], [-2.637061, 6.431985, 9.886999], [-0.880114, 8.075699, 9.394376], [-2.636754, 9.734039, 8.810556], [-4.393606, 5.821948, 8.317933], [-2.636809, 7.547941, 7.677155], [-0.880188, 9.178145, 7.133033], [-6.150629, 5.291491, 6.604204], [-0.88014, 6.996112, 6.218275], [-2.636985, 8.618585, 5.112631], [-4.39367, 4.797433, 5.113929], [0.877096, 5.254789, 14.196378], [-4.393589, 6.961, 14.578898], [0.877058, 3.076624, 15.111154], [-4.393464, 10.264847, 15.663759], [0.877085, 6.427801, 16.287619], [-4.393541, 8.071929, 16.793511], [0.877222, 4.177061, 17.362056], [2.634149, 5.840292, 17.896879], [-6.151017, 6.413641, 0.308053], [-4.39409, 8.076872, 0.842876], [0.876673, 4.182003, 1.411421], [-4.393953, 5.826131, 1.917313], [0.876597, 1.989085, 2.541173], [-4.393926, 9.177308, 3.093778], [0.876721, 5.292933, 3.626034], [-4.393963, 6.999144, 4.008554], [-6.150798, 7.456499, 13.091003], [-4.393683, 9.191153, 13.092301], [0.877072, 5.257821, 11.986656], [-4.393839, 6.962441, 11.600728], [0.87712, 3.075787, 11.071899], [-4.393859, 10.261798, 10.527777], [-6.150861, 6.431985, 9.886999], [-4.393914, 8.075699, 9.394376], [0.877046, 4.178233, 8.810556], [2.633994, 5.821948, 8.317933], [0.876991, 1.992135, 7.677155], [-4.393988, 9.178145, 7.133033], [0.876971, 5.291491, 6.604204], [-4.39394, 6.996112, 6.218275], [0.876815, 3.062779, 5.112631], [2.63393, 4.797433, 5.113929], [-2.636704, 5.254789, 14.196378], [2.634011, 6.961, 14.578898], [-2.636742, 3.076624, 15.111154], [-0.879664, 4.709042, 15.663759], [-2.636715, 6.427801, 16.287619], [-0.879741, 2.516124, 16.793511], [-2.636578, 4.177061, 17.362056], [-0.879651, 5.840292, 17.896879], [0.876583, 6.413641, 0.308053], [-0.88029, 2.521066, 0.842876], [-2.637127, 4.182003, 1.411421], [2.633647, 5.826131, 1.917313], [0.876597, 7.544891, 2.541173], [-0.880126, 3.621503, 3.093778], [-2.637079, 5.292933, 3.626034], [-0.880163, 1.443338, 4.008554], [0.876802, 7.456499, 13.091003], [-0.879883, 3.635347, 13.092301], [-2.636728, 5.257821, 11.986656], [2.633761, 6.962441, 11.600728], [-2.63668, 3.075787, 11.071899], [-0.880059, 4.705992, 10.527777], [0.876739, 6.431985, 9.886999], [-0.880114, 2.519893, 9.394376], [-2.636754, 4.178233, 8.810556], [-0.879806, 5.821948, 8.317933], [0.876991, 7.547941, 7.677155], [-0.880188, 3.62234, 7.133033], [-2.636829, 5.291491, 6.604204], [-0.88014, 1.440306, 6.218275], [-2.636985, 3.062779, 5.112631], [-0.87987, 4.797433, 5.113929]]}, "relaxed_by_dft_angstrom": {"symbols": ["Co", "Co", "Co", "Co", "Co", "Co", "Co", "Co", "Co", "Co", "Co", "Co", "Co", "Co", "Co", "Co", "Co", "Co", "Co", "Co", "Co", "Co", "Co", "Co", "Co", "Co", "Co", "Co", "Co", "Co", "Co", "Co", "Co", "Co", "Co", "Co", "Co", "Co", "Co", "Co", "Co", "Co", "Co", "Co", "Co", "Co", "Co", "Co", "Co", "Co", "Co", "Co", "Co", "Co", "Co", "Co", "Co", "Co", "Co", "Co", "Co", "Co", "Co", "Co", "Co", "Co", "Co", "Co", "Co", "Co", "Co", "Co", "Co", "Co", "Co", "Co", "Co", "Co", "Co", "Co", "Co", "Co", "Co", "Co", "Co", "Co", "Co", "Co", "Co", "Co", "Co", "Co", "Co", "Co", "Co", "Co"], "cell": [[3.5138, 5.555806, 0.0], [-7.0276, 5.555806, 0.0], [0.0, 1.111161, 18.178242]], "positions": [[-2.636446, 10.809522, 14.195969], [-0.879503, 6.940236, 14.581838], [-2.636291, 8.62345, 15.123669], [-4.393398, 4.700156, 15.673595], [-6.150312, 6.422511, 16.290955], [-0.879608, 8.066246, 16.784538], [-2.636683, 9.733011, 17.356532], [-4.393758, 5.841734, 17.901857], [-2.63691, 6.412199, 0.303075], [-0.880185, 8.076727, 0.8484], [-2.63726, 9.743492, 1.420394], [-0.880355, 5.831422, 1.913977], [-2.63727, 7.553777, 2.531337], [-0.880577, 9.186288, 3.081263], [-6.151165, 5.313697, 3.623094], [-0.880422, 7.000217, 4.008963], [-2.636435, 7.434305, 13.09108], [-0.879287, 9.23445, 13.08801], [-2.636367, 10.818494, 11.985196], [-0.879501, 6.948737, 11.59576], [-2.636293, 8.628003, 11.05985], [-4.393476, 4.69969, 10.51775], [-2.636699, 6.430099, 9.886192], [-0.87992, 8.073597, 9.393431], [-2.636948, 9.736141, 8.811501], [-4.393969, 5.823833, 8.31874], [-2.637192, 7.554242, 7.687182], [-0.880575, 9.181736, 7.145081], [-6.151167, 5.305195, 6.609172], [-0.8805, 6.991244, 6.219736], [-2.637581, 8.575288, 5.116922], [-4.394232, 4.819628, 5.113852], [0.877354, 5.253716, 14.195969], [-4.393303, 6.940236, 14.581838], [0.877509, 3.067644, 15.123669], [-4.393398, 10.255962, 15.673595], [0.877288, 6.422511, 16.290955], [-4.393408, 8.066246, 16.784538], [0.877117, 4.177205, 17.356532], [2.633842, 5.841734, 17.901857], [-6.15071, 6.412199, 0.303075], [-4.393985, 8.076727, 0.8484], [0.87654, 4.187686, 1.420394], [-4.394155, 5.831422, 1.913977], [0.87653, 1.997971, 2.531337], [-4.394377, 9.186288, 3.081263], [0.876435, 5.313697, 3.623094], [-4.394222, 7.000217, 4.008963], [-6.150235, 7.434305, 13.09108], [-4.393087, 9.23445, 13.08801], [0.877433, 5.262688, 11.985196], [-4.393301, 6.948737, 11.59576], [0.877507, 3.072197, 11.05985], [-4.393476, 10.255496, 10.51775], [-6.150499, 6.430099, 9.886192], [-4.39372, 8.073597, 9.393431], [0.876852, 4.180335, 8.811501], [2.633631, 5.823833, 8.31874], [0.876608, 1.998436, 7.687182], [-4.394375, 9.181736, 7.145081], [0.876433, 5.305195, 6.609172], [-4.3943, 6.991244, 6.219736], [0.876219, 3.019482, 5.116922], [2.633368, 4.819628, 5.113852], [-2.636446, 5.253716, 14.195969], [2.634297, 6.940236, 14.581838], [-2.636291, 3.067644, 15.123669], [-0.879598, 4.700156, 15.673595], [-2.636512, 6.422511, 16.290955], [-0.879608, 2.51044, 16.784538], [-2.636683, 4.177205, 17.356532], [-0.879958, 5.841734, 17.901857], [0.87689, 6.412199, 0.303075], [-0.880185, 2.520921, 0.8484], [-2.63726, 4.187686, 1.420394], [2.633445, 5.831422, 1.913977], [0.87653, 7.553777, 2.531337], [-0.880577, 3.630482, 3.081263], [-2.637365, 5.313697, 3.623094], [-0.880422, 1.444411, 4.008963], [0.877365, 7.434305, 13.09108], [-0.879287, 3.678644, 13.08801], [-2.636367, 5.262688, 11.985196], [2.634299, 6.948737, 11.59576], [-2.636293, 3.072197, 11.05985], [-0.879676, 4.69969, 10.51775], [0.877101, 6.430099, 9.886192], [-0.87992, 2.517791, 9.393431], [-2.636948, 4.180335, 8.811501], [-0.880169, 5.823833, 8.31874], [0.876608, 7.554242, 7.687182], [-0.880575, 3.62593, 7.145081], [-2.637367, 5.305195, 6.609172], [-0.8805, 1.435438, 6.219736], [-2.637581, 3.019482, 5.116922], [-0.880432, 4.819628, 5.113852]]}}, {"cell": "Σ5(310) tilt boundary with one In", "site": "in place of one Co, 0.1 Å from site 2, 14 neighbours at 2.65–2.84 Å and the next at 3.50", "energy_from_the_grain_eV": -1.253, "dft_version": "0.2.0", "k_mesh": [5, 4, 2], "energy_eV": -493098.84943853196, "stress_GPa": [[-1.4487, 0.0716, -0.0235], [0.0716, -0.5076, -0.0007], [-0.0235, -0.0007, -0.9512]], "total_site_moment_bohr_magnetons": 184.74, "start_made_by": "relaxation in the learned potential PET-OMat", "start_angstrom": {"symbols": ["Co", "Co", "Co", "Co", "Co", "Co", "Co", "Co", "Co", "Co", "Co", "Co", "Co", "Co", "Co", "Co", "Co", "Co", "Co", "Co", "Co", "Co", "Co", "Co", "Co", "Co", "Co", "Co", "Co", "Co", "Co", "Co", "Co", "Co", "Co", "Co", "Co", "Co", "Co", "Co", "Co", "Co", "Co", "Co", "Co", "Co", "Co", "Co", "Co", "Co", "Co", "Co", "Co", "Co", "Co", "Co", "Co", "Co", "Co", "Co", "Co", "Co", "Co", "Co", "Co", "Co", "Co", "Co", "Co", "Co", "Co", "Co", "Co", "Co", "Co", "Co", "Co", "Co", "Co", "Co", "Co", "In", "Co", "Co", "Co", "Co", "Co", "Co", "Co", "Co", "Co", "Co", "Co", "Co", "Co", "Co"], "cell": [[3.5138, 5.555806, 0.0], [-7.0276, 5.555806, 0.0], [0.0, 1.111161, 18.178242]], "positions": [[-2.614208, 10.787797, 14.207742], [-0.899746, 6.909601, 14.598109], [-2.628629, 8.610825, 15.150938], [-4.414671, 4.701022, 15.736557], [-6.143818, 6.420054, 16.321782], [-0.880115, 8.056934, 16.804349], [-2.636362, 9.727348, 17.395813], [-4.396222, 5.844819, 17.936642], [-2.635133, 6.411541, 0.333371], [-0.879073, 8.076809, 0.868314], [-2.636776, 9.74956, 1.440972], [-0.877808, 5.837038, 1.930094], [-2.635782, 7.563379, 2.545319], [-0.878604, 9.194164, 3.091087], [-6.150876, 5.324046, 3.63443], [-0.878262, 7.00926, 4.011802], [-2.652459, 7.451922, 13.095403], [-0.874393, 9.201597, 13.092622], [-2.614039, 10.796511, 11.984856], [-0.899291, 6.92062, 11.587729], [-2.628393, 8.616089, 11.041496], [-4.414591, 4.701437, 10.466602], [-2.642318, 6.431902, 9.853415], [-0.880693, 8.06643, 9.383115], [-2.635414, 9.734212, 8.782046], [-4.395931, 5.828631, 8.292618], [-2.634225, 7.558084, 7.663848], [-0.877604, 9.184432, 7.133253], [-6.152241, 5.314658, 6.594999], [-0.87252, 6.997304, 6.214293], [-2.636366, 8.583457, 5.11491], [-4.392683, 4.829142, 5.113663], [0.961855, 5.281998, 14.227426], [-4.392732, 6.953781, 14.632613], [0.927921, 3.070208, 15.175612], [-4.358428, 10.261483, 15.719535], [0.879875, 6.422085, 16.32259], [-4.393116, 8.067983, 16.819098], [0.8823, 4.181601, 17.380567], [2.637861, 5.849402, 17.927164], [-6.152938, 6.41769, 0.322969], [-4.394173, 8.081838, 0.872163], [0.877801, 4.193163, 1.43673], [-4.39449, 5.838223, 1.931702], [0.876113, 2.006732, 2.544327], [-4.393869, 9.194056, 3.091874], [0.875906, 5.322999, 3.630976], [-4.393098, 7.010057, 4.011739], [-6.114301, 7.369683, 13.094809], [-4.399985, 9.225209, 13.09187], [0.960372, 5.290621, 11.964327], [-4.392346, 6.963513, 11.552692], [0.925991, 3.075995, 11.016912], [-4.35807, 10.261463, 10.483347], [-6.1437, 6.429246, 9.865759], [-4.392344, 8.077911, 9.367678], [0.882536, 4.187788, 8.797904], [2.638157, 5.833469, 8.303869], [0.873972, 2.007363, 7.678208], [-4.394089, 9.189223, 7.131069], [0.87753, 5.313137, 6.601316], [-4.3968, 7.002192, 6.213763], [0.877005, 3.026834, 5.1148], [2.631592, 4.830592, 5.111894], [-2.73785, 5.295025, 14.221266], [2.656006, 6.909283, 14.631423], [-2.691793, 3.056374, 15.167051], [-0.888021, 4.738519, 15.737525], [-2.642625, 6.421843, 16.333275], [-0.876965, 2.520017, 16.790721], [-2.640047, 4.175987, 17.383893], [-0.87901, 5.839172, 17.924749], [0.880395, 6.414854, 0.321895], [-0.878976, 2.52253, 0.863148], [-2.635753, 4.191193, 1.438], [2.634033, 5.836888, 1.930643], [0.877952, 7.561418, 2.54254], [-0.879498, 3.638117, 3.0885], [-2.635626, 5.323529, 3.632124], [-0.880273, 1.454787, 4.012326], [0.852366, 7.383096, 13.095194], [-0.882909, 3.806775, 13.09422], [-2.734817, 5.304229, 11.969369], [2.6553, 6.919051, 11.554203], [-2.689556, 3.062513, 11.025394], [-0.887862, 4.738371, 10.466176], [0.87943, 6.431337, 9.865731], [-0.87727, 2.529662, 9.396541], [-2.640013, 4.183333, 8.793764], [-0.879086, 5.823702, 8.304563], [0.880489, 7.560563, 7.680277], [-0.879186, 3.631279, 7.139972], [-2.635635, 5.313081, 6.597148], [-0.88062, 1.44458, 6.215461], [-2.636093, 3.027308, 5.114547], [-0.878574, 4.826236, 5.114382]]}, "relaxed_by_dft_angstrom": {"symbols": ["Co", "Co", "Co", "Co", "Co", "Co", "Co", "Co", "Co", "Co", "Co", "Co", "Co", "Co", "Co", "Co", "Co", "Co", "Co", "Co", "Co", "Co", "Co", "Co", "Co", "Co", "Co", "Co", "Co", "Co", "Co", "Co", "Co", "Co", "Co", "Co", "Co", "Co", "Co", "Co", "Co", "Co", "Co", "Co", "Co", "Co", "Co", "Co", "Co", "Co", "Co", "Co", "Co", "Co", "Co", "Co", "Co", "Co", "Co", "Co", "Co", "Co", "Co", "Co", "Co", "Co", "Co", "Co", "Co", "Co", "Co", "Co", "Co", "Co", "Co", "Co", "Co", "Co", "Co", "Co", "Co", "In", "Co", "Co", "Co", "Co", "Co", "Co", "Co", "Co", "Co", "Co", "Co", "Co", "Co", "Co"], "cell": [[3.5138, 5.555806, 0.0], [-7.0276, 5.555806, 0.0], [0.0, 1.111161, 18.178242]], "positions": [[-2.608164, 10.788409, 14.213085], [-0.906817, 6.92095, 14.601329], [-2.628617, 8.616062, 15.15177], [-4.41156, 4.697038, 15.731697], [-6.140043, 6.420871, 16.323678], [-0.883948, 8.056464, 16.811652], [-2.633961, 9.728774, 17.399622], [-4.394457, 5.845426, 17.936113], [-2.63497, 6.411284, 0.33339], [-0.878154, 8.077103, 0.871726], [-2.636987, 9.750301, 1.44272], [-0.87755, 5.835777, 1.929527], [-2.635304, 7.562341, 2.547631], [-0.880546, 9.194175, 3.094453], [-6.151695, 5.324342, 3.63443], [-0.878475, 7.009111, 4.011606], [-2.666122, 7.467467, 13.095982], [-0.873165, 9.212181, 13.092193], [-2.60743, 10.79543, 11.977484], [-0.906797, 6.926718, 11.587885], [-2.627664, 8.618942, 11.040631], [-4.411801, 4.695249, 10.468016], [-2.642377, 6.426748, 9.855373], [-0.883388, 8.06446, 9.375718], [-2.632894, 9.733635, 8.776601], [-4.393658, 5.830108, 8.291762], [-2.632463, 7.554691, 7.661776], [-0.876183, 9.186954, 7.12867], [-6.152628, 5.313617, 6.596813], [-0.870209, 7.001172, 6.214335], [-2.63576, 8.584963, 5.112769], [-4.393383, 4.835665, 5.112287], [0.967295, 5.273564, 14.227926], [-4.388452, 6.969097, 14.639909], [0.926959, 3.074061, 15.173445], [-4.35824, 10.266072, 15.716626], [0.876929, 6.419026, 16.315797], [-4.388311, 8.0732, 16.829575], [0.883811, 4.183715, 17.381935], [2.638503, 5.851241, 17.92355], [-6.152283, 6.418902, 0.323563], [-4.39408, 8.082907, 0.875161], [0.877835, 4.191919, 1.437516], [-4.394436, 5.83798, 1.93285], [0.875933, 2.006657, 2.547753], [-4.393067, 9.194269, 3.094952], [0.877203, 5.320104, 3.629112], [-4.392518, 7.011925, 4.011772], [-6.088104, 7.351426, 13.094684], [-4.392723, 9.248427, 13.092005], [0.965269, 5.278662, 11.961807], [-4.387843, 6.976198, 11.54758], [0.926071, 3.076272, 11.016731], [-4.356815, 10.263447, 10.484683], [-6.139765, 6.427449, 9.863529], [-4.38895, 8.080531, 9.357764], [0.882262, 4.187842, 8.796151], [2.637592, 5.834189, 8.307468], [0.872318, 2.006082, 7.67742], [-4.395833, 9.190065, 7.128934], [0.877754, 5.309203, 6.603828], [-4.398211, 7.005331, 6.214719], [0.875173, 3.026914, 5.114638], [2.630949, 4.833071, 5.112222], [-2.745078, 5.296542, 14.217524], [2.656173, 6.93118, 14.624945], [-2.689796, 3.058629, 15.164967], [-0.889039, 4.735157, 15.725524], [-2.643491, 6.418382, 16.330771], [-0.877406, 2.51936, 16.801334], [-2.642368, 4.175921, 17.385643], [-0.880607, 5.838087, 17.924972], [0.879356, 6.412432, 0.319694], [-0.879171, 2.52306, 0.864271], [-2.636062, 4.190127, 1.440025], [2.633566, 5.837164, 1.929605], [0.877904, 7.56115, 2.545451], [-0.879161, 3.637609, 3.092871], [-2.634871, 5.321389, 3.630729], [-0.881639, 1.454361, 4.012543], [0.832451, 7.354691, 13.095444], [-0.886635, 3.749099, 13.095628], [-2.743305, 5.303016, 11.971503], [2.655797, 6.934934, 11.563209], [-2.690076, 3.060855, 11.024957], [-0.890543, 4.73338, 10.472931], [0.875041, 6.424443, 9.871675], [-0.878478, 2.525427, 9.38706], [-2.642716, 4.182512, 8.790705], [-0.88113, 5.821602, 8.302511], [0.879003, 7.556919, 7.68331], [-0.881284, 3.631389, 7.138596], [-2.634396, 5.312468, 6.595034], [-0.883926, 1.445456, 6.216522], [-2.635964, 3.029422, 5.113231], [-0.876225, 4.830471, 5.114002]]}}, {"cell": "clean Σ5(100) twist boundary", "dft_version": "0.2.0", "k_mesh": [4, 4, 2], "energy_eV": -513145.8008726877, "stress_GPa": [[2.1205, -0.0032, 0.052], [-0.0032, 2.1253, -0.1039], [0.052, -0.1039, 0.7762]], "total_site_moment_bohr_magnetons": 195.7, "start_made_by": "relaxation in the learned potential PET-OMat", "start_angstrom": {"symbols": ["Co", "Co", "Co", "Co", "Co", "Co", "Co", "Co", "Co", "Co", "Co", "Co", "Co", "Co", "Co", "Co", "Co", "Co", "Co", "Co", "Co", "Co", "Co", "Co", "Co", "Co", "Co", "Co", "Co", "Co", "Co", "Co", "Co", "Co", "Co", "Co", "Co", "Co", "Co", "Co", "Co", "Co", "Co", "Co", "Co", "Co", "Co", "Co", "Co", "Co", "Co", "Co", "Co", "Co", "Co", "Co", "Co", "Co", "Co", "Co", "Co", "Co", "Co", "Co", "Co", "Co", "Co", "Co", "Co", "Co", "Co", "Co", "Co", "Co", "Co", "Co", "Co", "Co", "Co", "Co", "Co", "Co", "Co", "Co", "Co", "Co", "Co", "Co", "Co", "Co", "Co", "Co", "Co", "Co", "Co", "Co", "Co", "Co", "Co", "Co"], "cell": [[7.453895, -2.484632, 0.0], [2.484632, 7.453895, 0.0], [0.041411, -0.082821, 18.012229]], "positions": [[7.555285, 2.411191, 14.566749], [2.457577, 2.412761, 14.564645], [2.53662, 4.83325, 14.547994], [4.999454, 2.428413, 14.39701], [7.508661, -0.006897, 14.579157], [8.761604, 3.664341, 16.238944], [3.777966, 3.635213, 16.248772], [6.243269, 1.19243, 16.242713], [1.264661, 1.160509, 16.253542], [1.291151, 3.660859, 16.351185], [2.486001, 7.464932, 0.010518], [7.440442, 0.000803, 0.009139], [7.444361, 2.511895, 0.010707], [2.500426, 2.479785, 0.010321], [2.503322, 4.995065, 0.011922], [1.223394, 1.243916, 1.786878], [1.245772, 3.738006, 1.681547], [8.720062, 3.747938, 1.788441], [3.739682, 3.717143, 1.787354], [6.204811, 1.275381, 1.787699], [2.422438, 2.496818, 3.469056], [2.486878, 4.914631, 3.468794], [2.488417, 7.46432, 3.637353], [7.458682, 0.075435, 3.467399], [7.521989, 2.493816, 3.467871], [2.769241, 5.7717, 12.472725], [7.165768, -0.792041, 12.474829], [6.664953, 2.788164, 12.49148], [8.703415, 1.23207, 12.642464], [3.291428, 2.215989, 12.460317], [6.980185, 1.015601, 10.80053], [1.482067, 2.015431, 10.790702], [8.460918, 2.968712, 10.796761], [2.963584, 3.974241, 10.785932], [7.464391, -2.47404, 10.688289], [8.698516, 1.25148, 9.016727], [3.215246, 2.239615, 9.018106], [2.741839, 5.705359, 9.016538], [7.203685, -0.715155, 9.016925], [6.733015, 2.747258, 9.015323], [2.964139, 3.974005, 7.240367], [4.972838, 2.495453, 7.345698], [6.980726, 1.01503, 7.238804], [1.48323, 2.018467, 7.239891], [8.462793, 2.970995, 7.239546], [7.170519, -0.787765, 5.558189], [6.658802, 2.782363, 5.558451], [8.699477, 1.253781, 5.389892], [3.285895, 2.209428, 5.559846], [2.773953, 5.778308, 5.559375], [2.586021, -0.073441, 14.566749], [7.426841, 4.897393, 14.564645], [5.021252, -0.136013, 14.547994], [2.514822, 7.397676, 14.39701], [5.024029, 4.962367, 14.579157], [3.792341, 1.17971, 16.238944], [6.262598, -1.33405, 16.248772], [3.758637, 6.161694, 16.242713], [6.233924, 3.645141, 16.253542], [6.260415, 6.145491, 16.351185], [4.970633, 2.495669, 0.010518], [4.95581, 4.970066, 0.009139], [2.475097, 0.027263, 0.010707], [7.469689, 4.964416, 0.010321], [4.987954, 0.025801, 0.011922], [6.192657, 3.728548, 1.786878], [6.215035, 6.222638, 1.681547], [3.750799, 1.263307, 1.788441], [6.224313, -1.25212, 1.787354], [3.720179, 6.244645, 1.787699], [7.391701, 4.98145, 3.469056], [4.97151, -0.054632, 3.468794], [4.973049, 2.495057, 3.637353], [4.97405, 5.044698, 3.467399], [2.552725, 0.009185, 3.467871], [5.253872, 0.802436, 12.472725], [4.681136, 4.177223, 12.474829], [1.69569, 0.303532, 12.49148], [3.734152, -1.252562, 12.642464], [8.260691, 4.700621, 12.460317], [4.495553, 5.984865, 10.80053], [6.451331, 4.500063, 10.790702], [3.491655, 0.48408, 10.796761], [5.448216, -0.995022, 10.785932], [4.979759, 2.495223, 10.688289], [3.729253, -1.233151, 9.016727], [8.184509, 4.724247, 9.018106], [5.226471, 0.736095, 9.016538], [4.719053, 4.254109, 9.016925], [1.763752, 0.262626, 9.015323], [5.448771, -0.995259, 7.240367], [7.45747, -2.473811, 7.345698], [4.496095, 5.984294, 7.238804], [6.452494, 4.503098, 7.239891], [3.49353, 0.486364, 7.239546], [4.685887, 4.181498, 5.558189], [1.689539, 0.297731, 5.558451], [3.730213, -1.230851, 5.389892], [8.255159, 4.69406, 5.559846], [5.258585, 0.809045, 5.559375]]}, "relaxed_by_dft_angstrom": {"symbols": ["Co", "Co", "Co", "Co", "Co", "Co", "Co", "Co", "Co", "Co", "Co", "Co", "Co", "Co", "Co", "Co", "Co", "Co", "Co", "Co", "Co", "Co", "Co", "Co", "Co", "Co", "Co", "Co", "Co", "Co", "Co", "Co", "Co", "Co", "Co", "Co", "Co", "Co", "Co", "Co", "Co", "Co", "Co", "Co", "Co", "Co", "Co", "Co", "Co", "Co", "Co", "Co", "Co", "Co", "Co", "Co", "Co", "Co", "Co", "Co", "Co", "Co", "Co", "Co", "Co", "Co", "Co", "Co", "Co", "Co", "Co", "Co", "Co", "Co", "Co", "Co", "Co", "Co", "Co", "Co", "Co", "Co", "Co", "Co", "Co", "Co", "Co", "Co", "Co", "Co", "Co", "Co", "Co", "Co", "Co", "Co", "Co", "Co", "Co", "Co"], "cell": [[7.453895, -2.484632, 0.0], [2.484632, 7.453895, 0.0], [0.041411, -0.082821, 18.012229]], "positions": [[7.574829, 2.418711, 14.557733], [2.432145, 2.408647, 14.555177], [2.541164, 4.8124, 14.54188], [4.997622, 2.438359, 14.390403], [7.501468, 0.018266, 14.568661], [8.760157, 3.667073, 16.238679], [3.775393, 3.638, 16.252567], [6.242209, 1.196888, 16.241998], [1.262055, 1.164891, 16.256473], [1.288668, 3.663792, 16.35432], [2.48478, 7.466717, 0.010639], [7.432556, 0.006865, 0.010212], [7.447611, 2.520779, 0.010316], [2.496038, 2.474037, 0.010935], [2.510206, 4.99364, 0.011153], [1.222444, 1.245851, 1.785334], [1.245297, 3.739597, 1.678866], [8.720533, 3.748169, 1.787261], [3.738557, 3.717602, 1.785328], [6.205424, 1.27712, 1.787202], [2.399749, 2.491655, 3.476951], [2.492056, 4.89271, 3.477289], [2.486952, 7.46588, 3.64385], [7.45224, 0.099365, 3.477366], [7.544876, 2.500732, 3.477572], [2.786984, 5.782823, 12.481741], [7.147217, -0.809918, 12.484297], [6.650999, 2.804309, 12.497594], [8.710272, 1.224636, 12.649071], [3.307243, 2.195138, 12.470813], [6.981502, 1.012804, 10.800795], [1.482753, 2.0117, 10.786907], [8.463848, 2.965188, 10.797476], [2.965526, 3.969527, 10.783001], [7.465246, -2.477787, 10.685154], [8.699212, 1.249433, 9.016606], [3.215365, 2.22967, 9.017033], [2.750897, 5.702629, 9.016929], [7.196454, -0.715217, 9.016311], [6.736006, 2.75362, 9.016092], [2.965117, 3.972084, 7.241911], [4.973826, 2.494118, 7.348379], [6.981194, 1.015268, 7.239984], [1.482923, 2.017292, 7.241917], [8.464552, 2.970443, 7.240043], [7.152775, -0.802818, 5.550295], [6.644372, 2.799658, 5.549956], [8.699845, 1.251672, 5.383395], [3.301175, 2.189917, 5.549879], [2.793218, 5.792469, 5.549673], [2.605566, -0.06592, 14.557733], [7.401409, 4.893279, 14.555177], [5.025795, -0.156864, 14.54188], [2.51299, 7.407622, 14.390403], [5.016837, 4.987529, 14.568661], [3.790894, 1.182442, 16.238679], [6.260024, -1.331263, 16.252567], [3.757577, 6.166151, 16.241998], [6.231318, 3.649522, 16.256473], [6.257931, 6.148423, 16.35432], [4.969412, 2.497453, 0.010639], [4.947925, 4.976129, 0.010212], [2.478348, 0.036147, 0.010316], [7.465301, 4.958669, 0.010935], [4.994838, 0.024376, 0.011153], [6.191707, 3.730483, 1.785334], [6.21456, 6.224229, 1.678866], [3.751269, 1.263538, 1.787261], [6.223189, -1.251661, 1.785328], [3.720792, 6.246383, 1.787202], [7.369012, 4.976286, 3.476951], [4.976688, -0.076554, 3.477289], [4.971583, 2.496616, 3.64385], [4.967609, 5.068629, 3.477366], [2.575613, 0.016101, 3.477572], [5.271616, 0.813559, 12.481741], [4.662586, 4.159346, 12.484297], [1.681735, 0.319677, 12.497594], [3.741009, -1.259995, 12.649071], [8.276506, 4.679769, 12.470813], [4.49687, 5.982068, 10.800795], [6.452016, 4.496331, 10.786907], [3.494584, 0.480557, 10.797476], [5.450158, -0.999736, 10.783001], [4.980614, 2.491477, 10.685154], [3.729948, -1.235199, 9.016606], [8.184628, 4.714302, 9.017033], [5.235528, 0.733366, 9.016929], [4.711823, 4.254047, 9.016311], [1.766742, 0.268989, 9.016092], [5.449749, -0.99718, 7.241911], [7.458458, -2.475146, 7.348379], [4.496562, 5.984532, 7.239984], [6.452186, 4.501924, 7.241917], [3.495288, 0.485811, 7.240043], [4.668143, 4.166445, 5.550295], [1.675108, 0.315026, 5.549956], [3.730581, -1.232959, 5.383395], [8.270438, 4.674549, 5.549879], [5.27785, 0.823206, 5.549673]]}}, {"cell": "Σ5(100) twist boundary with one In", "site": "in place of one Co, with the grains slid, 12 neighbours at 2.64–2.69 Å and the next at 3.39", "energy_from_the_grain_eV": -0.847, "dft_version": "0.2.0", "k_mesh": [4, 4, 2], "energy_eV": -513625.6337818452, "stress_GPa": [[0.7616, -0.0037, 0.0481], [-0.0037, 0.7688, -0.0952], [0.0481, -0.0952, -0.8546]], "total_site_moment_bohr_magnetons": 192.77, "start_made_by": "relaxation in the learned potential PET-OMat", "start_angstrom": {"symbols": ["Co", "Co", "Co", "Co", "Co", "Co", "Co", "Co", "Co", "Co", "Co", "Co", "Co", "Co", "Co", "Co", "Co", "Co", "Co", "Co", "Co", "Co", "Co", "Co", "Co", "Co", "Co", "Co", "Co", "Co", "Co", "Co", "Co", "Co", "Co", "Co", "Co", "Co", "Co", "Co", "Co", "Co", "Co", "Co", "Co", "Co", "Co", "Co", "Co", "Co", "Co", "Co", "Co", "Co", "Co", "Co", "Co", "Co", "Co", "Co", "Co", "Co", "Co", "Co", "Co", "Co", "Co", "Co", "Co", "Co", "Co", "Co", "Co", "Co", "Co", "Co", "Co", "Co", "Co", "Co", "Co", "Co", "Co", "Co", "Co", "Co", "Co", "Co", "Co", "Co", "Co", "Co", "Co", "Co", "Co", "Co", "Co", "Co", "Co", "In"], "cell": [[7.453895, -2.484632, 0.0], [2.484632, 7.453895, 0.0], [0.041411, -0.082821, 18.012229]], "positions": [[7.029715, 2.106635, 14.543353], [1.993202, 2.179038, 14.394618], [2.048469, 4.694758, 14.580323], [4.575392, 2.173917, 14.565426], [6.920881, -0.293483, 14.558826], [8.227419, 3.432494, 16.239996], [3.251595, 3.398616, 16.256078], [5.763623, 0.934712, 16.351241], [0.808053, 0.940212, 16.239427], [0.79313, 3.391349, 16.251121], [1.982967, 7.236829, -0.00844], [6.962561, -0.241676, 0.007227], [6.976146, 2.270724, 0.0073], [1.984798, 2.243821, -0.001772], [1.981519, 4.728264, -0.011187], [0.761316, 1.006717, 1.764318], [0.771185, 3.473784, 1.760393], [8.205314, 3.507137, 1.76321], [3.216622, 3.494626, 1.761301], [5.719065, 1.008815, 1.702624], [1.967774, 2.245222, 3.611926], [2.020315, 4.757386, 3.474085], [2.034703, 7.195302, 3.472189], [6.948035, -0.249409, 3.408795], [7.021142, 2.251485, 3.408876], [3.254913, 5.967738, 12.668332], [7.74524, -0.529589, 12.482606], [7.226877, 3.058131, 12.492161], [9.158758, 1.441326, 12.495753], [3.700364, 2.522032, 12.51592], [7.435816, 1.243624, 10.803808], [2.000163, 2.247657, 10.715135], [8.974743, 3.249792, 10.831203], [3.47537, 4.254105, 10.817735], [7.962458, -2.251851, 10.824108], [9.190419, 1.528642, 9.046879], [3.738732, 2.499913, 9.046099], [3.242405, 5.974584, 9.048254], [7.695528, -0.494697, 9.050394], [7.224023, 2.997476, 9.049537], [3.442536, 4.26173, 7.268304], [5.468492, 2.786691, 7.339002], [7.497776, 1.261545, 7.339004], [1.99226, 2.250223, 7.36976], [8.975198, 3.286261, 7.266806], [7.854314, -0.628754, 5.508849], [7.32858, 3.179248, 5.507553], [9.086739, 1.467257, 5.563088], [3.581869, 2.613507, 5.504704], [3.252006, 5.994103, 5.385056], [2.061811, -0.375998, 14.54462], [6.962572, 4.663656, 14.39469], [4.534076, -0.27203, 14.578705], [2.088499, 7.14422, 14.567217], [4.438639, 4.675046, 14.560362], [3.26228, 0.949177, 16.240896], [5.73479, -1.566252, 16.257232], [3.279316, 5.903958, 16.343346], [5.778395, 3.420977, 16.240179], [5.766826, 5.877524, 16.250646], [4.464731, 2.264708, 0.006527], [4.475246, 4.724691, -0.007314], [2.009843, -0.216581, -0.007236], [6.953908, 4.72837, -0.0016], [4.469055, -0.243574, 0.003913], [5.736451, 3.517236, 1.763526], [5.714756, 5.964421, 1.762055], [3.210172, 1.028593, 1.762342], [5.695271, -1.499863, 1.759804], [3.233993, 5.978062, 1.672272], [6.938171, 4.729177, 3.61167], [4.44373, -0.252015, 3.40575], [4.478506, 2.287149, 3.404151], [4.422499, 4.781041, 3.477655], [1.990372, -0.274144, 3.47689], [5.73975, 0.998644, 12.661115], [5.260844, 4.436157, 12.483852], [2.261441, 0.574132, 12.493201], [4.192667, -1.043231, 12.494572], [8.669372, 5.010406, 12.517323], [4.949716, 6.215082, 10.816811], [6.96922, 4.732331, 10.715204], [4.004653, 0.767421, 10.81852], [5.957652, -0.716066, 10.805286], [5.479999, 2.718642, 10.811317], [4.217645, -0.974896, 9.04933], [8.727012, 4.980983, 9.044689], [5.727067, 1.005509, 9.037606], [5.191718, 4.47816, 9.047662], [2.251445, 0.493659, 9.047619], [5.973969, -0.771385, 7.339571], [7.998275, -2.24741, 7.268866], [4.949428, 6.185103, 7.267613], [6.961617, 4.736037, 7.369912], [3.942426, 0.755709, 7.336963], [5.240544, 4.362413, 5.562961], [2.338934, 0.566525, 5.560695], [4.097133, -1.145749, 5.508705], [8.678818, 5.079246, 5.557645], [5.738365, 1.022807, 5.354351]]}, "relaxed_by_dft_angstrom": {"symbols": ["Co", "Co", "Co", "Co", "Co", "Co", "Co", "Co", "Co", "Co", "Co", "Co", "Co", "Co", "Co", "Co", "Co", "Co", "Co", "Co", "Co", "Co", "Co", "Co", "Co", "Co", "Co", "Co", "Co", "Co", "Co", "Co", "Co", "Co", "Co", "Co", "Co", "Co", "Co", "Co", "Co", "Co", "Co", "Co", "Co", "Co", "Co", "Co", "Co", "Co", "Co", "Co", "Co", "Co", "Co", "Co", "Co", "Co", "Co", "Co", "Co", "Co", "Co", "Co", "Co", "Co", "Co", "Co", "Co", "Co", "Co", "Co", "Co", "Co", "Co", "Co", "Co", "Co", "Co", "Co", "Co", "Co", "Co", "Co", "Co", "Co", "Co", "Co", "Co", "Co", "Co", "Co", "Co", "Co", "Co", "Co", "Co", "Co", "Co", "In"], "cell": [[7.453895, -2.484632, 0.0], [2.484632, 7.453895, 0.0], [0.041411, -0.082821, 18.012229]], "positions": [[7.014485, 2.089233, 14.549902], [2.014601, 2.191612, 14.394213], [2.036237, 4.739732, 14.576982], [4.592282, 2.177405, 14.56657], [6.909453, -0.317332, 14.563005], [8.230728, 3.438677, 16.239851], [3.251916, 3.405993, 16.252365], [5.762236, 0.937242, 16.350343], [0.810376, 0.941377, 16.237557], [0.793926, 3.39546, 16.249853], [1.98647, 7.245044, -0.008635], [6.966051, -0.249232, 0.004473], [6.980759, 2.263494, 0.005201], [1.989955, 2.256265, -0.002954], [1.971034, 4.738761, -0.00912], [0.765184, 1.008882, 1.760855], [0.77283, 3.475856, 1.755496], [8.207834, 3.514691, 1.762251], [3.21727, 3.502353, 1.761221], [5.718308, 1.013494, 1.685589], [1.99121, 2.252939, 3.611343], [2.006576, 4.797442, 3.472125], [2.049922, 7.210143, 3.471262], [6.937479, -0.265735, 3.40372], [6.996186, 2.229449, 3.405058], [3.24377, 5.949624, 12.669868], [7.777291, -0.53643, 12.483963], [7.256413, 3.04824, 12.493075], [9.135488, 1.432065, 12.499442], [3.672736, 2.551306, 12.511066], [7.436438, 1.236128, 10.801737], [1.998726, 2.244611, 10.716451], [8.970814, 3.247656, 10.828133], [3.47199, 4.249826, 10.817044], [7.965001, -2.253304, 10.823265], [9.186431, 1.52384, 9.052971], [3.737369, 2.509569, 9.05184], [3.233267, 5.969893, 9.044391], [7.70469, -0.507241, 9.053919], [7.227607, 2.985904, 9.053187], [3.448197, 4.258316, 7.270868], [5.465436, 2.771968, 7.330808], [7.487941, 1.256827, 7.331104], [1.991547, 2.245815, 7.370137], [8.974025, 3.273492, 7.269693], [7.86078, -0.622086, 5.517182], [7.342768, 3.1469, 5.518638], [9.07789, 1.453107, 5.561687], [3.575429, 2.628055, 5.519433], [3.236708, 5.977827, 5.376423], [2.045711, -0.393125, 14.550656], [6.983886, 4.676074, 14.394233], [4.521209, -0.227228, 14.576116], [2.105041, 7.14729, 14.567605], [4.427009, 4.651376, 14.563684], [3.263991, 0.955001, 16.240399], [5.735519, -1.560484, 16.253083], [3.277834, 5.906522, 16.342259], [5.780614, 3.423548, 16.238009], [5.76583, 5.881095, 16.249212], [4.470691, 2.276545, 0.004049], [4.480958, 4.720596, -0.00808], [2.01083, -0.22153, -0.007342], [6.959096, 4.740782, -0.003008], [4.454966, -0.231003, 0.003525], [5.740891, 3.521068, 1.75643], [5.714359, 5.966408, 1.759956], [3.211406, 1.036676, 1.757494], [5.695229, -1.494278, 1.756155], [3.233717, 5.982833, 1.667921], [6.960515, 4.737343, 3.611151], [4.438782, -0.206282, 3.406], [4.502318, 2.292375, 3.407181], [4.419287, 4.755403, 3.470267], [1.975485, -0.28797, 3.469457], [5.728821, 0.980496, 12.664543], [5.29194, 4.430817, 12.484604], [2.289147, 0.562592, 12.493295], [4.168605, -1.0535, 12.498384], [8.643282, 5.038049, 12.511607], [4.952083, 6.207733, 10.811929], [6.967985, 4.728792, 10.716399], [4.002263, 0.765288, 10.817854], [5.954432, -0.719101, 10.806446], [5.482832, 2.715274, 10.813475], [4.211395, -0.980396, 9.052876], [8.72586, 4.988236, 9.052089], [5.718028, 1.000657, 9.04777], [5.200521, 4.467561, 9.054315], [2.252617, 0.482457, 9.053861], [5.973793, -0.766328, 7.330783], [7.990528, -2.25156, 7.272076], [4.948924, 6.185287, 7.273017], [6.96086, 4.730243, 7.370607], [3.949825, 0.748527, 7.330372], [5.269157, 4.362355, 5.561652], [2.360179, 0.554653, 5.563461], [4.093123, -1.13825, 5.518315], [8.65213, 5.09731, 5.563938], [5.718579, 1.004364, 5.36606]]}}], "run_times": ["r²SCAN equation of state in the DFT code (1 atoms): 20 s on 16 vCPUs (Intel Xeon).", "vibrations with the learned potential PET-OMat (108 atoms): 93 s on 16 vCPUs (AMD EPYC).", "search for sites, and vibrations, with the learned potential PET-OMat, 4 runs (88 to 108 atoms): 90 to 202 s each on 16 vCPUs (AMD EPYC, Intel Xeon).", "r²SCAN relaxation, 2 runs (108 atoms): 507 to 3,096 s each on 16 vCPUs (AMD EPYC).", "search for the boundary's structure with the learned potential PET-OMat, 3 runs (88 to 100 atoms): 51 to 63 s each on 16 vCPUs (AMD EPYC).", "r²SCAN relaxation, 7 runs (88 to 100 atoms): 666 to 4,499 s each on 60 vCPUs (AMD EPYC, Intel Xeon)."]}